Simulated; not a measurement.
{"material": "Tc in Mo at 400 K", "family": "solutes at the grain boundaries of liners, plugs and other chip metals", "design": {"metal": "Mo", "solute": "Tc", "kelvin": 400}, "subject": "A solute's segregation to high-angle grain boundaries of a metal", "method": "The DFT code: r²SCAN with PAW at 420 eV and Gaussian smearing of 0.2 eV, extrapolated to none, with spin where the host is Co, and a starting spin on solutes that may keep one. One solute lies in a crystal of 96 to 128 atoms, or at one of three high-angle boundaries in a periodic bicrystal of 80 to 112. The learned potential PET-OMat (or PET-MAD, for Ti, and for O and F in Co, Mo and W) picks up to four sites at each, and DFT relaxes them. The boundaries' widths, the harmonic vibrations and the thermal expansion come from such a potential. White and Coghlan's isotherm combines the sites. Each energy is corrected, from DFT's stress, for the strain that the cell would release if the grain could swell or the boundary widen. The boundary's stiffness is the potential's.", "check_against_measurements": {"summary": "No usable free energy of one solute was found measured in any of these metals, so the checks are on others. On fourteen pairs in Cu, Ni, Al, Pt and Nb, the change between two solutes was 0.28 eV off, against 0.46 for predicting no change, and on ten in Fe it was 0.55 against 0.35, mostly since P and S were 1.1 and 0.7 eV too strong, with nearly every large change in the right direction. The measured values were about 0.6 of ours, so the error grows with the strength. Four pairs in hcp metals were checked, which is too few for a verdict. Ca and Y in Mg (−0.37 and −0.25 eV) were near the −0.32 and −0.27 that we derived from single boundaries' profiles (Mouhib 2024, whose own value from the peak is about −0.16, and Robson 2016). Co and Cr in Zr were too strong by 1.2 and 0.5 eV, against tracer diffusion's −0.07 and 0 (Corvalán Moya 2007), and the cause is unchecked. In an as-grown Ru film, which needn't be at equilibrium, one impurity that segregates in our calculation wasn't enriched at the boundaries (Wang and co-workers). Nothing checks the deepest site or the added volume, and the clean boundaries' energies, which the reports print, failed a check against hot metals, by threefold in W and Mo.", "properties": {"free energy of segregation to the boundaries": {"bar": "unchecked", "least_change_taken_as_resolved": "0.7 eV"}}, "failed": {"a clean boundary's energy": "an error in a change of 0.60 in the logarithm, against a bar of 0.30 and 0.50 for predicting no change"}}, "limits": "Three ordered boundaries stand for a polycrystal's. The sites fill independently, so solutes neither attract nor repel one another, beyond their own images 5 to 10 Å away. Whether the solute would dissolve or precipitate isn't tested. A site is set aside if the boundary rebuilds around it and stays so without the solute. In the small cell one grain can slide about 1 Å towards a solute. Such sites are kept, and their number is rough. A solute with no preference comes out near −0.05 eV, since the sites that are counted can make several monolayers. The boundaries in Ti, hcp Co and Au include twins or other boundaries of low energy, since some that are more general rebuild in the potential. r²SCAN in the DFT code gives hcp Co a fault of −75 mJ/m², against a measured 27 (Korner 1983), and magnetises Pd, which is held nonmagnetic here. The causes are unchecked. A solute with spin starts from one state in each cell, and no lower one is sought. In test cells of non-magnetic metals, of which only Cu's had a grain boundary, other starts lowered none by more than 0.13 eV, except Co in Au (0.7 eV). At the twist boundaries of Ti and hcp Co, the k-mesh lacks some of the cell's symmetry along its long axis, which the DFT code may warn of. The effect wasn't measured.", "values": [{"property": "volume that one dissolved atom adds", "value": -1.319, "unit": "Å³"}, {"property": "free energy of segregation to the boundaries", "value": -0.497, "unit": "eV"}, {"property": "segregation energy at the deepest site that was calculated", "value": -0.749, "unit": "eV"}], "free_energy_of_segregation_eV_by_kelvin": {"400": -0.497, "500": -0.477, "600": -0.455, "700": -0.434, "800": -0.414, "900": -0.397}, "report": "Mo is bcc here, with a = 3.151 Å and a bulk modulus of 271 GPa.\nIn the grain, Tc (in place of one Mo, 14 neighbours at 2.73–3.14 Å and the next at 4.45) changes the volume by -1.32 Å³, or -8% of one Mo atom's. The learned potential PET-OMat relaxed that cell, and r²SCAN's forces on it were too small to ask for a further step.\nThe energy to move one Tc from the grain to each site, without vibrations, so that a negative one attracts it. The learned potential PET-OMat picked and first relaxed these sites, and r²SCAN in the DFT code relaxed them further wherever its forces asked for that. A site's number names a place in that clean boundary, and is the same for every solute in this metal. Its count can take in other sites that are nearly alike.\n  Σ3(111) tilt, clean 2.05 J/m² at 0 K:\n    -0.56 eV, counted as 11.6 sites/nm² (in place of one Mo, 0.1 Å from site 1, with like sites only 2.45 Å apart, 11 neighbours at 2.44–3.01 Å and the next at 3.99)\n    -0.29 eV, counted as 5.8 sites/nm² (in place of one Mo, 0.0 Å from site 3, 14 neighbours at 2.70–3.31 Å and the next at 4.45)\n    -0.18 eV, counted as 11.6 sites/nm² (in place of one Mo, 0.1 Å from site 2, 13 neighbours at 2.64–3.32 Å and the next at 3.89)\n  Σ5(310) tilt, clean 1.83 J/m² at 0 K:\n    -0.33 eV, counted as 12.7 sites/nm² (in place of one Mo, 0.1 Å from site 2, with like sites only 2.54 Å apart, 13 neighbours at 2.51–3.38 Å and the next at 4.01)\n    -0.21 eV, counted as 12.7 sites/nm² (in place of one Mo, 0.0 Å from site 3, 13 neighbours at 2.62–3.16 Å and the next at 4.02)\n    -0.17 eV, counted as 6.4 sites/nm² (in place of one Mo, 0.0 Å from site 1, 14 neighbours at 2.61–3.31 Å and the next at 4.17)\n  Σ5(210) tilt, clean 2.24 J/m² at 0 K:\n    -0.75 eV, counted as 4.5 sites/nm² (in place of one Mo, 0.2 Å from site 1, 12 neighbours at 2.50–3.15 Å and the next at 4.15)\n    -0.58 eV, counted as 4.5 sites/nm² (in place of one Mo, 0.1 Å from site 4, 12 neighbours at 2.47–3.22 Å and the next at 3.72)\n    -0.51 eV, counted as 4.5 sites/nm² (in place of one Mo, 0.1 Å from site 3, 12 neighbours at 2.47–3.20 Å and the next at 3.69)\nTo the three boundaries together, at 400 K and a quarter of a monolayer, the free energy of segregation is -0.50 eV. It would be -0.55 without the vibrations and thermal expansion, which are the learned potential's, on the structures that it relaxed.\nThe isotherm gives every solute a lone atom's energy, even on neighbouring sites. If only every second one could fill where like sites are marked as close, and no site but those listed, the free energy would be -0.46 eV.", "cells": [{"cell": "clean grain", "k_mesh": [6, 6, 6], "energy_eV": -635852.1504372944, "stress_GPa": [[0.0661, 0.0, -0.0], [0.0, 0.0661, 0.0], [-0.0, 0.0, 0.0661]], "total_site_moment_bohr_magnetons": 0.0, "start_made_by": "the ideal lattice", "start_angstrom": {"symbols": ["Mo", "Mo", "Mo", "Mo", "Mo", "Mo", "Mo", "Mo", "Mo", "Mo", "Mo", "Mo", "Mo", "Mo", "Mo", "Mo", "Mo", "Mo", "Mo", "Mo", "Mo", "Mo", "Mo", "Mo", "Mo", "Mo", "Mo", "Mo", "Mo", "Mo", "Mo", "Mo", "Mo", "Mo", "Mo", "Mo", "Mo", "Mo", "Mo", "Mo", "Mo", "Mo", "Mo", "Mo", "Mo", "Mo", "Mo", "Mo", "Mo", "Mo", "Mo", "Mo", "Mo", "Mo", "Mo", "Mo", "Mo", "Mo", "Mo", "Mo", "Mo", "Mo", "Mo", "Mo", "Mo", "Mo", "Mo", "Mo", "Mo", "Mo", "Mo", "Mo", "Mo", "Mo", "Mo", "Mo", "Mo", "Mo", "Mo", "Mo", "Mo", "Mo", "Mo", "Mo", "Mo", "Mo", "Mo", "Mo", "Mo", "Mo", "Mo", "Mo", "Mo", "Mo", "Mo", "Mo", "Mo", "Mo", "Mo", "Mo", "Mo", "Mo", "Mo", "Mo", "Mo", "Mo", "Mo", "Mo", "Mo", "Mo", "Mo", "Mo", "Mo", "Mo", "Mo", "Mo", "Mo", "Mo", "Mo", "Mo", "Mo", "Mo", "Mo", "Mo", "Mo", "Mo", "Mo", "Mo"], "cell": [[12.6044, 0.0, 0.0], [0.0, 12.6044, 0.0], [0.0, 0.0, 12.6044]], "positions": [[0.0, 0.0, 0.0], [1.57555, 1.57555, 1.57555], [0.0, 0.0, 3.1511], [1.57555, 1.57555, 4.72665], [0.0, 0.0, 6.3022], [1.57555, 1.57555, 7.87775], [0.0, 0.0, 9.4533], [1.57555, 1.57555, 11.02885], [0.0, 3.1511, 0.0], [1.57555, 4.72665, 1.57555], [0.0, 3.1511, 3.1511], [1.57555, 4.72665, 4.72665], [0.0, 3.1511, 6.3022], [1.57555, 4.72665, 7.87775], [0.0, 3.1511, 9.4533], [1.57555, 4.72665, 11.02885], [0.0, 6.3022, 0.0], [1.57555, 7.87775, 1.57555], [0.0, 6.3022, 3.1511], [1.57555, 7.87775, 4.72665], [0.0, 6.3022, 6.3022], [1.57555, 7.87775, 7.87775], [0.0, 6.3022, 9.4533], [1.57555, 7.87775, 11.02885], [0.0, 9.4533, 0.0], [1.57555, 11.02885, 1.57555], [0.0, 9.4533, 3.1511], [1.57555, 11.02885, 4.72665], [0.0, 9.4533, 6.3022], [1.57555, 11.02885, 7.87775], [0.0, 9.4533, 9.4533], [1.57555, 11.02885, 11.02885], [3.1511, 0.0, 0.0], [4.72665, 1.57555, 1.57555], [3.1511, 0.0, 3.1511], [4.72665, 1.57555, 4.72665], [3.1511, 0.0, 6.3022], [4.72665, 1.57555, 7.87775], [3.1511, 0.0, 9.4533], [4.72665, 1.57555, 11.02885], [3.1511, 3.1511, 0.0], [4.72665, 4.72665, 1.57555], [3.1511, 3.1511, 3.1511], [4.72665, 4.72665, 4.72665], [3.1511, 3.1511, 6.3022], [4.72665, 4.72665, 7.87775], [3.1511, 3.1511, 9.4533], [4.72665, 4.72665, 11.02885], [3.1511, 6.3022, 0.0], [4.72665, 7.87775, 1.57555], [3.1511, 6.3022, 3.1511], [4.72665, 7.87775, 4.72665], [3.1511, 6.3022, 6.3022], [4.72665, 7.87775, 7.87775], [3.1511, 6.3022, 9.4533], [4.72665, 7.87775, 11.02885], [3.1511, 9.4533, 0.0], [4.72665, 11.02885, 1.57555], [3.1511, 9.4533, 3.1511], [4.72665, 11.02885, 4.72665], [3.1511, 9.4533, 6.3022], [4.72665, 11.02885, 7.87775], [3.1511, 9.4533, 9.4533], [4.72665, 11.02885, 11.02885], [6.3022, 0.0, 0.0], [7.87775, 1.57555, 1.57555], [6.3022, 0.0, 3.1511], [7.87775, 1.57555, 4.72665], [6.3022, 0.0, 6.3022], [7.87775, 1.57555, 7.87775], [6.3022, 0.0, 9.4533], [7.87775, 1.57555, 11.02885], [6.3022, 3.1511, 0.0], [7.87775, 4.72665, 1.57555], [6.3022, 3.1511, 3.1511], [7.87775, 4.72665, 4.72665], [6.3022, 3.1511, 6.3022], [7.87775, 4.72665, 7.87775], [6.3022, 3.1511, 9.4533], [7.87775, 4.72665, 11.02885], [6.3022, 6.3022, 0.0], [7.87775, 7.87775, 1.57555], [6.3022, 6.3022, 3.1511], [7.87775, 7.87775, 4.72665], [6.3022, 6.3022, 6.3022], [7.87775, 7.87775, 7.87775], [6.3022, 6.3022, 9.4533], [7.87775, 7.87775, 11.02885], [6.3022, 9.4533, 0.0], [7.87775, 11.02885, 1.57555], [6.3022, 9.4533, 3.1511], [7.87775, 11.02885, 4.72665], [6.3022, 9.4533, 6.3022], [7.87775, 11.02885, 7.87775], [6.3022, 9.4533, 9.4533], [7.87775, 11.02885, 11.02885], [9.4533, 0.0, 0.0], [11.02885, 1.57555, 1.57555], [9.4533, 0.0, 3.1511], [11.02885, 1.57555, 4.72665], [9.4533, 0.0, 6.3022], [11.02885, 1.57555, 7.87775], [9.4533, 0.0, 9.4533], [11.02885, 1.57555, 11.02885], [9.4533, 3.1511, 0.0], [11.02885, 4.72665, 1.57555], [9.4533, 3.1511, 3.1511], [11.02885, 4.72665, 4.72665], [9.4533, 3.1511, 6.3022], [11.02885, 4.72665, 7.87775], [9.4533, 3.1511, 9.4533], [11.02885, 4.72665, 11.02885], [9.4533, 6.3022, 0.0], [11.02885, 7.87775, 1.57555], [9.4533, 6.3022, 3.1511], [11.02885, 7.87775, 4.72665], [9.4533, 6.3022, 6.3022], [11.02885, 7.87775, 7.87775], [9.4533, 6.3022, 9.4533], [11.02885, 7.87775, 11.02885], [9.4533, 9.4533, 0.0], [11.02885, 11.02885, 1.57555], [9.4533, 9.4533, 3.1511], [11.02885, 11.02885, 4.72665], [9.4533, 9.4533, 6.3022], [11.02885, 11.02885, 7.87775], [9.4533, 9.4533, 9.4533], [11.02885, 11.02885, 11.02885]]}, "relaxed_by_dft_angstrom": {"symbols": ["Mo", "Mo", "Mo", "Mo", "Mo", "Mo", "Mo", "Mo", "Mo", "Mo", "Mo", "Mo", "Mo", "Mo", "Mo", "Mo", "Mo", "Mo", "Mo", "Mo", "Mo", "Mo", "Mo", "Mo", "Mo", "Mo", "Mo", "Mo", "Mo", "Mo", "Mo", "Mo", "Mo", "Mo", "Mo", "Mo", "Mo", "Mo", "Mo", "Mo", "Mo", "Mo", "Mo", "Mo", "Mo", "Mo", "Mo", "Mo", "Mo", "Mo", "Mo", "Mo", "Mo", "Mo", "Mo", "Mo", "Mo", "Mo", "Mo", "Mo", "Mo", "Mo", "Mo", "Mo", "Mo", "Mo", "Mo", "Mo", "Mo", "Mo", "Mo", "Mo", "Mo", "Mo", "Mo", "Mo", "Mo", "Mo", "Mo", "Mo", "Mo", "Mo", "Mo", "Mo", "Mo", "Mo", "Mo", "Mo", "Mo", "Mo", "Mo", "Mo", "Mo", "Mo", "Mo", "Mo", "Mo", "Mo", "Mo", "Mo", "Mo", "Mo", "Mo", "Mo", "Mo", "Mo", "Mo", "Mo", "Mo", "Mo", "Mo", "Mo", "Mo", "Mo", "Mo", "Mo", "Mo", "Mo", "Mo", "Mo", "Mo", "Mo", "Mo", "Mo", "Mo", "Mo", "Mo", "Mo"], "cell": [[12.6044, 0.0, 0.0], [0.0, 12.6044, 0.0], [0.0, 0.0, 12.6044]], "positions": [[0.0, 0.0, 0.0], [1.57555, 1.57555, 1.57555], [0.0, 0.0, 3.1511], [1.57555, 1.57555, 4.72665], [0.0, 0.0, 6.3022], [1.57555, 1.57555, 7.87775], [0.0, 0.0, 9.4533], [1.57555, 1.57555, 11.02885], [0.0, 3.1511, 0.0], [1.57555, 4.72665, 1.57555], [0.0, 3.1511, 3.1511], [1.57555, 4.72665, 4.72665], [0.0, 3.1511, 6.3022], [1.57555, 4.72665, 7.87775], [0.0, 3.1511, 9.4533], [1.57555, 4.72665, 11.02885], [0.0, 6.3022, 0.0], [1.57555, 7.87775, 1.57555], [0.0, 6.3022, 3.1511], [1.57555, 7.87775, 4.72665], [0.0, 6.3022, 6.3022], [1.57555, 7.87775, 7.87775], [0.0, 6.3022, 9.4533], [1.57555, 7.87775, 11.02885], [0.0, 9.4533, 0.0], [1.57555, 11.02885, 1.57555], [0.0, 9.4533, 3.1511], [1.57555, 11.02885, 4.72665], [0.0, 9.4533, 6.3022], [1.57555, 11.02885, 7.87775], [0.0, 9.4533, 9.4533], [1.57555, 11.02885, 11.02885], [3.1511, 0.0, 0.0], [4.72665, 1.57555, 1.57555], [3.1511, 0.0, 3.1511], [4.72665, 1.57555, 4.72665], [3.1511, 0.0, 6.3022], [4.72665, 1.57555, 7.87775], [3.1511, 0.0, 9.4533], [4.72665, 1.57555, 11.02885], [3.1511, 3.1511, 0.0], [4.72665, 4.72665, 1.57555], [3.1511, 3.1511, 3.1511], [4.72665, 4.72665, 4.72665], [3.1511, 3.1511, 6.3022], [4.72665, 4.72665, 7.87775], [3.1511, 3.1511, 9.4533], [4.72665, 4.72665, 11.02885], [3.1511, 6.3022, 0.0], [4.72665, 7.87775, 1.57555], [3.1511, 6.3022, 3.1511], [4.72665, 7.87775, 4.72665], [3.1511, 6.3022, 6.3022], [4.72665, 7.87775, 7.87775], [3.1511, 6.3022, 9.4533], [4.72665, 7.87775, 11.02885], [3.1511, 9.4533, 0.0], [4.72665, 11.02885, 1.57555], [3.1511, 9.4533, 3.1511], [4.72665, 11.02885, 4.72665], [3.1511, 9.4533, 6.3022], [4.72665, 11.02885, 7.87775], [3.1511, 9.4533, 9.4533], [4.72665, 11.02885, 11.02885], [6.3022, 0.0, 0.0], [7.87775, 1.57555, 1.57555], [6.3022, 0.0, 3.1511], [7.87775, 1.57555, 4.72665], [6.3022, 0.0, 6.3022], [7.87775, 1.57555, 7.87775], [6.3022, 0.0, 9.4533], [7.87775, 1.57555, 11.02885], [6.3022, 3.1511, 0.0], [7.87775, 4.72665, 1.57555], [6.3022, 3.1511, 3.1511], [7.87775, 4.72665, 4.72665], [6.3022, 3.1511, 6.3022], [7.87775, 4.72665, 7.87775], [6.3022, 3.1511, 9.4533], [7.87775, 4.72665, 11.02885], [6.3022, 6.3022, 0.0], [7.87775, 7.87775, 1.57555], [6.3022, 6.3022, 3.1511], [7.87775, 7.87775, 4.72665], [6.3022, 6.3022, 6.3022], [7.87775, 7.87775, 7.87775], [6.3022, 6.3022, 9.4533], [7.87775, 7.87775, 11.02885], [6.3022, 9.4533, 0.0], [7.87775, 11.02885, 1.57555], [6.3022, 9.4533, 3.1511], [7.87775, 11.02885, 4.72665], [6.3022, 9.4533, 6.3022], [7.87775, 11.02885, 7.87775], [6.3022, 9.4533, 9.4533], [7.87775, 11.02885, 11.02885], [9.4533, 0.0, 0.0], [11.02885, 1.57555, 1.57555], [9.4533, 0.0, 3.1511], [11.02885, 1.57555, 4.72665], [9.4533, 0.0, 6.3022], [11.02885, 1.57555, 7.87775], [9.4533, 0.0, 9.4533], [11.02885, 1.57555, 11.02885], [9.4533, 3.1511, 0.0], [11.02885, 4.72665, 1.57555], [9.4533, 3.1511, 3.1511], [11.02885, 4.72665, 4.72665], [9.4533, 3.1511, 6.3022], [11.02885, 4.72665, 7.87775], [9.4533, 3.1511, 9.4533], [11.02885, 4.72665, 11.02885], [9.4533, 6.3022, 0.0], [11.02885, 7.87775, 1.57555], [9.4533, 6.3022, 3.1511], [11.02885, 7.87775, 4.72665], [9.4533, 6.3022, 6.3022], [11.02885, 7.87775, 7.87775], [9.4533, 6.3022, 9.4533], [11.02885, 7.87775, 11.02885], [9.4533, 9.4533, 0.0], [11.02885, 11.02885, 1.57555], [9.4533, 9.4533, 3.1511], [11.02885, 11.02885, 4.72665], [9.4533, 9.4533, 6.3022], [11.02885, 11.02885, 7.87775], [9.4533, 9.4533, 9.4533], [11.02885, 11.02885, 11.02885]]}}, {"cell": "grain with one Tc", "site": "in place of one Mo, 14 neighbours at 2.73–3.14 Å and the next at 4.45", "energy_from_the_grain_eV": 0.0, "k_mesh": [6, 6, 6], "energy_eV": -636293.9965239473, "stress_GPa": [[0.2445, -0.0, -0.0], [-0.0, 0.2445, -0.0], [-0.0, -0.0, 0.2445]], "total_site_moment_bohr_magnetons": 0.0, "start_made_by": "relaxation in the learned potential PET-OMat", "start_angstrom": {"symbols": ["Tc", "Mo", "Mo", "Mo", "Mo", "Mo", "Mo", "Mo", "Mo", "Mo", "Mo", "Mo", "Mo", "Mo", "Mo", "Mo", "Mo", "Mo", "Mo", "Mo", "Mo", "Mo", "Mo", "Mo", "Mo", "Mo", "Mo", "Mo", "Mo", "Mo", "Mo", "Mo", "Mo", "Mo", "Mo", "Mo", "Mo", "Mo", "Mo", "Mo", "Mo", "Mo", "Mo", "Mo", "Mo", "Mo", "Mo", "Mo", "Mo", "Mo", "Mo", "Mo", "Mo", "Mo", "Mo", "Mo", "Mo", "Mo", "Mo", "Mo", "Mo", "Mo", "Mo", "Mo", "Mo", "Mo", "Mo", "Mo", "Mo", "Mo", "Mo", "Mo", "Mo", "Mo", "Mo", "Mo", "Mo", "Mo", "Mo", "Mo", "Mo", "Mo", "Mo", "Mo", "Mo", "Mo", "Mo", "Mo", "Mo", "Mo", "Mo", "Mo", "Mo", "Mo", "Mo", "Mo", "Mo", "Mo", "Mo", "Mo", "Mo", "Mo", "Mo", "Mo", "Mo", "Mo", "Mo", "Mo", "Mo", "Mo", "Mo", "Mo", "Mo", "Mo", "Mo", "Mo", "Mo", "Mo", "Mo", "Mo", "Mo", "Mo", "Mo", "Mo", "Mo", "Mo", "Mo", "Mo"], "cell": [[12.6044, 0.0, 0.0], [0.0, 12.6044, 0.0], [0.0, 0.0, 12.6044]], "positions": [[0.000457, 0.001355, 0.004553], [1.576536, 1.577435, 1.580632], [0.000457, 0.001355, 3.144085], [1.575366, 1.576264, 4.729509], [0.000457, 0.001355, 6.306753], [1.575366, 1.576264, 7.883997], [0.000457, 0.001355, 9.469421], [1.576536, 1.577435, 11.032874], [0.000457, 3.140887, 0.004553], [1.575366, 4.726311, 1.579462], [0.000457, 3.149787, 3.152984], [1.575654, 4.727694, 4.730892], [0.000457, 3.151606, 6.306753], [1.575654, 4.727694, 7.882614], [0.000457, 3.149787, 9.460522], [1.575366, 4.726311, 11.034044], [0.000457, 6.303555, 0.004553], [1.575366, 7.880799, 1.579462], [0.000457, 6.303555, 3.154804], [1.575654, 7.879416, 4.730892], [0.000457, 6.303555, 6.306753], [1.575654, 7.879416, 7.882614], [0.000457, 6.303555, 9.458702], [1.575366, 7.880799, 11.034044], [0.000457, 9.466223, 0.004553], [1.576536, 11.029676, 1.580632], [0.000457, 9.457324, 3.152984], [1.575366, 11.030847, 4.729509], [0.000457, 9.455504, 6.306753], [1.575366, 11.030847, 7.883997], [0.000457, 9.457324, 9.460522], [1.576536, 11.029676, 11.032874], [3.139989, 0.001355, 0.004553], [4.725413, 1.576264, 1.579462], [3.148888, 0.001355, 3.152984], [4.726796, 1.576553, 4.730892], [3.150708, 0.001355, 6.306753], [4.726796, 1.576553, 7.882614], [3.148888, 0.001355, 9.460522], [4.725413, 1.576264, 11.034044], [3.148888, 3.149787, 0.004553], [4.726796, 4.727694, 1.57975], [3.152963, 3.153862, 3.157059], [4.726683, 4.727581, 4.730778], [3.151576, 3.152474, 6.306753], [4.726683, 4.727581, 7.882727], [3.152963, 3.153862, 9.456447], [4.726796, 4.727694, 11.033756], [3.150708, 6.303555, 0.004553], [4.726796, 7.879416, 1.57975], [3.151576, 6.303555, 3.155672], [4.726683, 7.87953, 4.730778], [3.151714, 6.303555, 6.306753], [4.726683, 7.87953, 7.882727], [3.151576, 6.303555, 9.457834], [4.726796, 7.879416, 11.033756], [3.148888, 9.457324, 0.004553], [4.725413, 11.030847, 1.579462], [3.152963, 9.453249, 3.157059], [4.726796, 11.030558, 4.730892], [3.151576, 9.454637, 6.306753], [4.726796, 11.030558, 7.882614], [3.152963, 9.453249, 9.456447], [4.725413, 11.030847, 11.034044], [6.302657, 0.001355, 0.004553], [7.879901, 1.576264, 1.579462], [6.302657, 0.001355, 3.154804], [7.878518, 1.576553, 4.730892], [6.302657, 0.001355, 6.306753], [7.878518, 1.576553, 7.882614], [6.302657, 0.001355, 9.458702], [7.879901, 1.576264, 11.034044], [6.302657, 3.151606, 0.004553], [7.878518, 4.727694, 1.57975], [6.302657, 3.152474, 3.155672], [7.878632, 4.727581, 4.730778], [6.302657, 3.152613, 6.306753], [7.878632, 4.727581, 7.882727], [6.302657, 3.152474, 9.457834], [7.878518, 4.727694, 11.033756], [6.302657, 6.303555, 0.004553], [7.878518, 7.879416, 1.57975], [6.302657, 6.303555, 3.15581], [7.878632, 7.87953, 4.730778], [6.302657, 6.303555, 6.306753], [7.878632, 7.87953, 7.882727], [6.302657, 6.303555, 9.457696], [7.878518, 7.879416, 11.033756], [6.302657, 9.455504, 0.004553], [7.879901, 11.030847, 1.579462], [6.302657, 9.454637, 3.155672], [7.878518, 11.030558, 4.730892], [6.302657, 9.454498, 6.306753], [7.878518, 11.030558, 7.882614], [6.302657, 9.454637, 9.457834], [7.879901, 11.030847, 11.034044], [9.465325, 0.001355, 0.004553], [11.028778, 1.577435, 1.580632], [9.456426, 0.001355, 3.152984], [11.029948, 1.576264, 4.729509], [9.454606, 0.001355, 6.306753], [11.029948, 1.576264, 7.883997], [9.456426, 0.001355, 9.460522], [11.028778, 1.577435, 11.032874], [9.456426, 3.149787, 0.004553], [11.029948, 4.726311, 1.579462], [9.452351, 3.153862, 3.157059], [11.02966, 4.727694, 4.730892], [9.453739, 3.152474, 6.306753], [11.02966, 4.727694, 7.882614], [9.452351, 3.153862, 9.456447], [11.029948, 4.726311, 11.034044], [9.454606, 6.303555, 0.004553], [11.029948, 7.880799, 1.579462], [9.453739, 6.303555, 3.155672], [11.02966, 7.879416, 4.730892], [9.4536, 6.303555, 6.306753], [11.02966, 7.879416, 7.882614], [9.453739, 6.303555, 9.457834], [11.029948, 7.880799, 11.034044], [9.456426, 9.457324, 0.004553], [11.028778, 11.029676, 1.580632], [9.452351, 9.453249, 3.157059], [11.029948, 11.030847, 4.729509], [9.453739, 9.454637, 6.306753], [11.029948, 11.030847, 7.883997], [9.452351, 9.453249, 9.456447], [11.028778, 11.029676, 11.032874]]}, "relaxed_by_dft_angstrom": {"symbols": ["Tc", "Mo", "Mo", "Mo", "Mo", "Mo", "Mo", "Mo", "Mo", "Mo", "Mo", "Mo", "Mo", "Mo", "Mo", "Mo", "Mo", "Mo", "Mo", "Mo", "Mo", "Mo", "Mo", "Mo", "Mo", "Mo", "Mo", "Mo", "Mo", "Mo", "Mo", "Mo", "Mo", "Mo", "Mo", "Mo", "Mo", "Mo", "Mo", "Mo", "Mo", "Mo", "Mo", "Mo", "Mo", "Mo", "Mo", "Mo", "Mo", "Mo", "Mo", "Mo", "Mo", "Mo", "Mo", "Mo", "Mo", "Mo", "Mo", "Mo", "Mo", "Mo", "Mo", "Mo", "Mo", "Mo", "Mo", "Mo", "Mo", "Mo", "Mo", "Mo", "Mo", "Mo", "Mo", "Mo", "Mo", "Mo", "Mo", "Mo", "Mo", "Mo", "Mo", "Mo", "Mo", "Mo", "Mo", "Mo", "Mo", "Mo", "Mo", "Mo", "Mo", "Mo", "Mo", "Mo", "Mo", "Mo", "Mo", "Mo", "Mo", "Mo", "Mo", "Mo", "Mo", "Mo", "Mo", "Mo", "Mo", "Mo", "Mo", "Mo", "Mo", "Mo", "Mo", "Mo", "Mo", "Mo", "Mo", "Mo", "Mo", "Mo", "Mo", "Mo", "Mo", "Mo", "Mo", "Mo"], "cell": [[12.6044, 0.0, 0.0], [0.0, 12.6044, 0.0], [0.0, 0.0, 12.6044]], "positions": [[0.000457, 0.001355, 0.004553], [1.576536, 1.577434, 1.580632], [0.000457, 0.001355, 3.144085], [1.575366, 1.576264, 4.729509], [0.000457, 0.001355, 6.306753], [1.575366, 1.576264, 7.883997], [0.000457, 0.001355, 9.469421], [1.576536, 1.577434, 11.032874], [0.000457, 3.140887, 0.004553], [1.575366, 4.726311, 1.579462], [0.000457, 3.149786, 3.152984], [1.575654, 4.727694, 4.730892], [0.000457, 3.151606, 6.306753], [1.575654, 4.727694, 7.882614], [0.000457, 3.149786, 9.460522], [1.575366, 4.726311, 11.034044], [0.000457, 6.303555, 0.004553], [1.575366, 7.880799, 1.579462], [0.000457, 6.303555, 3.154804], [1.575654, 7.879416, 4.730892], [0.000457, 6.303555, 6.306753], [1.575654, 7.879416, 7.882614], [0.000457, 6.303555, 9.458702], [1.575366, 7.880799, 11.034044], [0.000457, 9.466223, 0.004553], [1.576536, 11.029676, 1.580632], [0.000457, 9.457324, 3.152984], [1.575366, 11.030846, 4.729509], [0.000457, 9.455504, 6.306753], [1.575366, 11.030846, 7.883997], [0.000457, 9.457324, 9.460522], [1.576536, 11.029676, 11.032874], [3.139989, 0.001355, 0.004553], [4.725413, 1.576264, 1.579462], [3.148888, 0.001355, 3.152984], [4.726796, 1.576552, 4.730892], [3.150708, 0.001355, 6.306753], [4.726796, 1.576552, 7.882614], [3.148888, 0.001355, 9.460522], [4.725413, 1.576264, 11.034044], [3.148888, 3.149786, 0.004553], [4.726796, 4.727694, 1.57975], [3.152963, 3.153861, 3.157059], [4.726683, 4.727581, 4.730778], [3.151576, 3.152474, 6.306753], [4.726683, 4.727581, 7.882727], [3.152963, 3.153861, 9.456447], [4.726796, 4.727694, 11.033756], [3.150708, 6.303555, 0.004553], [4.726796, 7.879416, 1.57975], [3.151576, 6.303555, 3.155672], [4.726683, 7.87953, 4.730778], [3.151714, 6.303555, 6.306753], [4.726683, 7.87953, 7.882727], [3.151576, 6.303555, 9.457834], [4.726796, 7.879416, 11.033756], [3.148888, 9.457324, 0.004553], [4.725413, 11.030846, 1.579462], [3.152963, 9.453249, 3.157059], [4.726796, 11.030558, 4.730892], [3.151576, 9.454637, 6.306753], [4.726796, 11.030558, 7.882614], [3.152963, 9.453249, 9.456447], [4.725413, 11.030846, 11.034044], [6.302657, 0.001355, 0.004553], [7.879901, 1.576264, 1.579462], [6.302657, 0.001355, 3.154804], [7.878518, 1.576552, 4.730892], [6.302657, 0.001355, 6.306753], [7.878518, 1.576552, 7.882614], [6.302657, 0.001355, 9.458702], [7.879901, 1.576264, 11.034044], [6.302657, 3.151606, 0.004553], [7.878518, 4.727694, 1.57975], [6.302657, 3.152474, 3.155672], [7.878632, 4.727581, 4.730778], [6.302657, 3.152612, 6.306753], [7.878632, 4.727581, 7.882727], [6.302657, 3.152474, 9.457834], [7.878518, 4.727694, 11.033756], [6.302657, 6.303555, 0.004553], [7.878518, 7.879416, 1.57975], [6.302657, 6.303555, 3.15581], [7.878632, 7.87953, 4.730778], [6.302657, 6.303555, 6.306753], [7.878632, 7.87953, 7.882727], [6.302657, 6.303555, 9.457696], [7.878518, 7.879416, 11.033756], [6.302657, 9.455504, 0.004553], [7.879901, 11.030846, 1.579462], [6.302657, 9.454637, 3.155672], [7.878518, 11.030558, 4.730892], [6.302657, 9.454498, 6.306753], [7.878518, 11.030558, 7.882614], [6.302657, 9.454637, 9.457834], [7.879901, 11.030846, 11.034044], [9.465325, 0.001355, 0.004553], [11.028778, 1.577434, 1.580632], [9.456426, 0.001355, 3.152984], [11.029948, 1.576264, 4.729509], [9.454606, 0.001355, 6.306753], [11.029948, 1.576264, 7.883997], [9.456426, 0.001355, 9.460522], [11.028778, 1.577434, 11.032874], [9.456426, 3.149786, 0.004553], [11.029948, 4.726311, 1.579462], [9.452351, 3.153861, 3.157059], [11.02966, 4.727694, 4.730892], [9.453738, 3.152474, 6.306753], [11.02966, 4.727694, 7.882614], [9.452351, 3.153861, 9.456447], [11.029948, 4.726311, 11.034044], [9.454606, 6.303555, 0.004553], [11.029948, 7.880799, 1.579462], [9.453738, 6.303555, 3.155672], [11.02966, 7.879416, 4.730892], [9.4536, 6.303555, 6.306753], [11.02966, 7.879416, 7.882614], [9.453738, 6.303555, 9.457834], [11.029948, 7.880799, 11.034044], [9.456426, 9.457324, 0.004553], [11.028778, 11.029676, 1.580632], [9.452351, 9.453249, 3.157059], [11.029948, 11.030846, 4.729509], [9.453738, 9.454637, 6.306753], [11.029948, 11.030846, 7.883997], [9.452351, 9.453249, 9.456447], [11.028778, 11.029676, 11.032874]]}}, {"cell": "clean Σ3(111) tilt boundary", "k_mesh": [5, 5, 2], "energy_eV": -476871.49597638065, "stress_GPa": [[2.1327, -0.0106, -0.0031], [-0.0106, 2.119, -0.0477], [-0.0031, -0.0477, 0.9486]], "total_site_moment_bohr_magnetons": 0.0, "start_made_by": "relaxation in the learned potential PET-OMat", "start_angstrom": {"symbols": ["Mo", "Mo", "Mo", "Mo", "Mo", "Mo", "Mo", "Mo", "Mo", "Mo", "Mo", "Mo", "Mo", "Mo", "Mo", "Mo", "Mo", "Mo", "Mo", "Mo", "Mo", "Mo", "Mo", "Mo", "Mo", "Mo", "Mo", "Mo", "Mo", "Mo", "Mo", "Mo", "Mo", "Mo", "Mo", "Mo", "Mo", "Mo", "Mo", "Mo", "Mo", "Mo", "Mo", "Mo", "Mo", "Mo", "Mo", "Mo", "Mo", "Mo", "Mo", "Mo", "Mo", "Mo", "Mo", "Mo", "Mo", "Mo", "Mo", "Mo", "Mo", "Mo", "Mo", "Mo", "Mo", "Mo", "Mo", "Mo", "Mo", "Mo", "Mo", "Mo", "Mo", "Mo", "Mo", "Mo", "Mo", "Mo", "Mo", "Mo", "Mo", "Mo", "Mo", "Mo", "Mo", "Mo", "Mo", "Mo", "Mo", "Mo", "Mo", "Mo", "Mo", "Mo", "Mo", "Mo"], "cell": [[8.912657, 0.0, 0.0], [4.456328, 7.718587, 0.0], [-1.931076, 0.771859, 22.430559]], "positions": [[-0.902626, 1.562331, 17.290466], [1.399694, 2.72393, 18.512611], [3.628939, 4.012371, 19.229863], [-0.82497, 1.433999, 20.139424], [1.400977, 2.724007, 21.103054], [3.631038, 4.007791, 21.969558], [1.105023, 0.664023, 0.485486], [3.335085, 1.947806, 1.35199], [5.561031, 3.237814, 2.315621], [1.107122, 0.659443, 3.225182], [3.336367, 1.947883, 3.942433], [5.638687, 3.109482, 5.164578], [1.254547, 2.976905, 16.066221], [5.712955, 8.122096, 15.34456], [3.481143, 1.694458, 14.435229], [1.254851, 2.977047, 13.47698], [5.709964, 8.125701, 12.613772], [3.482292, 1.692371, 11.679407], [1.25377, 2.979443, 10.775637], [1.254262, 0.405406, 9.841272], [3.48121, 1.694767, 8.978065], [1.254918, 2.977355, 8.019815], [1.25127, 0.409011, 7.110484], [3.481514, 1.694908, 6.388823], [1.325538, 5.421625, 17.290466], [3.627858, 6.583223, 18.512611], [5.857103, 7.871664, 19.229863], [1.403195, 5.293293, 20.139424], [3.629141, 6.5833, 21.103054], [5.859202, 7.867084, 21.969558], [3.333187, 4.523316, 0.485486], [5.563249, 5.8071, 1.35199], [7.789195, 7.097108, 2.315621], [3.335286, 4.518736, 3.225182], [5.564531, 5.807177, 3.942433], [7.866851, 6.968776, 5.164578], [3.482712, 6.836199, 16.066221], [3.484791, 4.262803, 15.34456], [5.709307, 5.553752, 14.435229], [3.483015, 6.83634, 13.47698], [3.4818, 4.266408, 12.613772], [5.710456, 5.551664, 11.679407], [3.481934, 6.838736, 10.775637], [3.482426, 4.264699, 9.841272], [5.709375, 5.55406, 8.978065], [3.483082, 6.836649, 8.019815], [3.479435, 4.268304, 7.110484], [5.709678, 5.554202, 6.388823], [3.553702, 1.562331, 17.290466], [5.856023, 2.72393, 18.512611], [8.085267, 4.012371, 19.229863], [3.631359, 1.433999, 20.139424], [5.857305, 2.724007, 21.103054], [8.087367, 4.007791, 21.969558], [5.561351, 0.664023, 0.485486], [7.791413, 1.947806, 1.35199], [10.017359, 3.237814, 2.315621], [5.56345, 0.659443, 3.225182], [7.792695, 1.947883, 3.942433], [10.095016, 3.109482, 5.164578], [5.710876, 2.976905, 16.066221], [10.169283, 8.122096, 15.34456], [7.937472, 1.694458, 14.435229], [5.711179, 2.977047, 13.47698], [10.166292, 8.125701, 12.613772], [7.93862, 1.692371, 11.679407], [5.710098, 2.979443, 10.775637], [5.71059, 0.405406, 9.841272], [7.937539, 1.694767, 8.978065], [5.711246, 2.977355, 8.019815], [5.707599, 0.409011, 7.110484], [7.937842, 1.694908, 6.388823], [5.781867, 5.421625, 17.290466], [8.084187, 6.583223, 18.512611], [10.313432, 7.871664, 19.229863], [5.859523, 5.293293, 20.139424], [8.085469, 6.5833, 21.103054], [10.315531, 7.867084, 21.969558], [7.789516, 4.523316, 0.485486], [10.019577, 5.8071, 1.35199], [12.245523, 7.097108, 2.315621], [7.791615, 4.518736, 3.225182], [10.020859, 5.807177, 3.942433], [12.32318, 6.968776, 5.164578], [7.93904, 6.836199, 16.066221], [7.941119, 4.262803, 15.34456], [10.165636, 5.553752, 14.435229], [7.939343, 6.83634, 13.47698], [7.938128, 4.266408, 12.613772], [10.166784, 5.551664, 11.679407], [7.938262, 6.838736, 10.775637], [7.938754, 4.264699, 9.841272], [10.165703, 5.55406, 8.978065], [7.93941, 6.836649, 8.019815], [7.935763, 4.268304, 7.110484], [10.166006, 5.554202, 6.388823]]}, "relaxed_by_dft_angstrom": {"symbols": ["Mo", "Mo", "Mo", "Mo", "Mo", "Mo", "Mo", "Mo", "Mo", "Mo", "Mo", "Mo", "Mo", "Mo", "Mo", "Mo", "Mo", "Mo", "Mo", "Mo", "Mo", "Mo", "Mo", "Mo", "Mo", "Mo", "Mo", "Mo", "Mo", "Mo", "Mo", "Mo", "Mo", "Mo", "Mo", "Mo", "Mo", "Mo", "Mo", "Mo", "Mo", "Mo", "Mo", "Mo", "Mo", "Mo", "Mo", "Mo", "Mo", "Mo", "Mo", "Mo", "Mo", "Mo", "Mo", "Mo", "Mo", "Mo", "Mo", "Mo", "Mo", "Mo", "Mo", "Mo", "Mo", "Mo", "Mo", "Mo", "Mo", "Mo", "Mo", "Mo", "Mo", "Mo", "Mo", "Mo", "Mo", "Mo", "Mo", "Mo", "Mo", "Mo", "Mo", "Mo", "Mo", "Mo", "Mo", "Mo", "Mo", "Mo", "Mo", "Mo", "Mo", "Mo", "Mo", "Mo"], "cell": [[8.912657, 0.0, 0.0], [4.456328, 7.718587, 0.0], [-1.931076, 0.771859, 22.430559]], "positions": [[-0.900266, 1.562659, 17.299248], [1.403379, 2.722577, 18.505559], [3.626514, 4.017454, 19.21225], [-0.82319, 1.432791, 20.157596], [1.39836, 2.728034, 21.085466], [3.630454, 4.008203, 21.99138], [1.105607, 0.66361, 0.463664], [3.337702, 1.943779, 1.369579], [5.559251, 3.239023, 2.297448], [1.109548, 0.654359, 3.242795], [3.332682, 1.949237, 3.949485], [5.636327, 3.109155, 5.155797], [1.253321, 2.978602, 16.075356], [5.714002, 8.118224, 15.353528], [3.479322, 1.69687, 14.428457], [1.25583, 2.973703, 13.498294], [5.709014, 8.126909, 12.601157], [3.481327, 1.693572, 11.690782], [1.254734, 2.978241, 10.764262], [1.255211, 0.404198, 9.853887], [3.480231, 1.69811, 8.95675], [1.256739, 2.974943, 8.026587], [1.250223, 0.412883, 7.101516], [3.48274, 1.693211, 6.379689], [1.327898, 5.421952, 17.299248], [3.631543, 6.58187, 18.505559], [5.854678, 7.876748, 19.21225], [1.404974, 5.292084, 20.157596], [3.626524, 6.587328, 21.085466], [5.858618, 7.867497, 21.99138], [3.333771, 4.522904, 0.463664], [5.565866, 5.803073, 1.369579], [7.787415, 7.098316, 2.297448], [3.337712, 4.513653, 3.242795], [5.560846, 5.80853, 3.949485], [7.864491, 6.968448, 5.155797], [3.481485, 6.837896, 16.075356], [3.485838, 4.258931, 15.353528], [5.707486, 5.556164, 14.428457], [3.483994, 6.832996, 13.498294], [3.48085, 4.267615, 12.601157], [5.709491, 5.552866, 11.690782], [3.482898, 6.837535, 10.764262], [3.483375, 4.263492, 9.853887], [5.708395, 5.557404, 8.95675], [3.484903, 6.834237, 8.026587], [3.478387, 4.272176, 7.101516], [5.710904, 5.552505, 6.379689], [3.556062, 1.562659, 17.299248], [5.859707, 2.722577, 18.505559], [8.082842, 4.017454, 19.21225], [3.633139, 1.432791, 20.157596], [5.854688, 2.728034, 21.085466], [8.086783, 4.008203, 21.99138], [5.561936, 0.66361, 0.463664], [7.79403, 1.943779, 1.369579], [10.01558, 3.239023, 2.297448], [5.565876, 0.654359, 3.242795], [7.789011, 1.949237, 3.949485], [10.092656, 3.109155, 5.155797], [5.70965, 2.978602, 16.075356], [10.17033, 8.118224, 15.353528], [7.935651, 1.69687, 14.428457], [5.712159, 2.973703, 13.498294], [10.165342, 8.126909, 12.601157], [7.937656, 1.693572, 11.690782], [5.711063, 2.978241, 10.764262], [5.71154, 0.404198, 9.853887], [7.936559, 1.69811, 8.95675], [5.713068, 2.974943, 8.026587], [5.706552, 0.412883, 7.101516], [7.939069, 1.693211, 6.379689], [5.784226, 5.421952, 17.299248], [8.087871, 6.58187, 18.505559], [10.311006, 7.876748, 19.21225], [5.861303, 5.292084, 20.157596], [8.082852, 6.587328, 21.085466], [10.314947, 7.867497, 21.99138], [7.7901, 4.522904, 0.463664], [10.022194, 5.803073, 1.369579], [12.243744, 7.098316, 2.297448], [7.79404, 4.513653, 3.242795], [10.017175, 5.80853, 3.949485], [12.32082, 6.968448, 5.155797], [7.937814, 6.837896, 16.075356], [7.942166, 4.258931, 15.353528], [10.163815, 5.556164, 14.428457], [7.940323, 6.832996, 13.498294], [7.937178, 4.267615, 12.601157], [10.16582, 5.552866, 11.690782], [7.939227, 6.837535, 10.764262], [7.939704, 4.263492, 9.853887], [10.164723, 5.557404, 8.95675], [7.941232, 6.834237, 8.026587], [7.934716, 4.272176, 7.101516], [10.167233, 5.552505, 6.379689]]}}, {"cell": "Σ3(111) tilt boundary with one Tc", "site": "in place of one Mo, 0.1 Å from site 1, with like sites only 2.45 Å apart, 11 neighbours at 2.44–3.01 Å and the next at 3.99", "energy_from_the_grain_eV": -0.562, "k_mesh": [5, 5, 2], "energy_eV": -477313.9034119085, "stress_GPa": [[2.4389, -0.0202, 0.0375], [-0.0202, 2.411, -0.1332], [0.0375, -0.1332, 1.2121]], "total_site_moment_bohr_magnetons": 0.0, "start_made_by": "relaxation in the learned potential PET-OMat", "start_angstrom": {"symbols": ["Mo", "Mo", "Mo", "Mo", "Mo", "Mo", "Mo", "Mo", "Mo", "Mo", "Mo", "Mo", "Mo", "Mo", "Mo", "Mo", "Mo", "Mo", "Mo", "Mo", "Mo", "Mo", "Mo", "Mo", "Mo", "Mo", "Mo", "Mo", "Mo", "Mo", "Mo", "Mo", "Mo", "Mo", "Mo", "Mo", "Mo", "Mo", "Mo", "Mo", "Mo", "Mo", "Mo", "Mo", "Mo", "Mo", "Mo", "Mo", "Mo", "Mo", "Mo", "Mo", "Mo", "Mo", "Mo", "Mo", "Mo", "Mo", "Mo", "Mo", "Mo", "Mo", "Mo", "Mo", "Mo", "Mo", "Mo", "Mo", "Mo", "Mo", "Mo", "Mo", "Mo", "Mo", "Mo", "Mo", "Mo", "Mo", "Mo", "Mo", "Mo", "Mo", "Tc", "Mo", "Mo", "Mo", "Mo", "Mo", "Mo", "Mo", "Mo", "Mo", "Mo", "Mo", "Mo", "Mo"], "cell": [[8.912657, 0.0, 0.0], [4.456328, 7.718587, 0.0], [-1.931076, 0.771859, 22.430559]], "positions": [[-0.899284, 1.566007, 17.305697], [1.401647, 2.730236, 18.513662], [3.624063, 4.02482, 19.22103], [-0.825967, 1.439826, 20.167239], [1.394817, 2.735034, 21.096186], [3.627063, 4.014926, 22.000843], [1.101047, 0.670781, 0.477533], [3.338616, 1.954126, 1.385746], [5.554198, 3.248345, 2.302778], [1.105179, 0.660775, 3.255154], [3.329641, 1.956687, 3.957859], [5.637667, 3.112153, 5.162568], [1.256375, 2.980409, 16.080649], [5.717477, 8.120144, 15.356286], [3.48328, 1.698356, 14.432492], [1.260052, 2.976225, 13.500428], [5.713582, 8.128037, 12.603909], [3.4859, 1.69435, 11.693223], [1.259605, 2.980635, 10.764782], [1.26034, 0.405745, 9.853732], [3.485117, 1.700868, 8.960139], [1.262759, 2.984819, 8.021616], [1.257426, 0.413646, 7.110718], [3.488684, 1.689212, 6.384773], [1.328988, 5.425329, 17.304359], [3.629176, 6.589048, 18.513761], [5.851005, 7.884598, 19.219655], [1.401804, 5.299145, 20.166766], [3.623013, 6.594747, 21.096073], [5.853251, 7.875486, 22.002715], [3.327748, 4.531176, 0.473991], [5.561739, 5.804448, 1.38502], [7.787186, 7.103179, 2.30944], [3.324409, 4.526564, 3.270192], [5.557971, 5.817562, 3.957798], [7.87368, 6.966028, 5.164192], [3.484795, 6.839844, 16.08075], [3.489612, 4.260615, 15.357392], [5.711235, 5.557121, 14.432202], [3.487189, 6.833568, 13.500892], [3.48481, 4.268866, 12.602895], [5.714076, 5.553992, 11.693007], [3.486878, 6.837989, 10.765208], [3.487405, 4.264945, 9.853975], [5.712862, 5.55758, 8.959655], [3.484343, 6.830554, 8.02522], [3.47575, 4.277783, 7.097283], [5.718642, 5.555558, 6.385294], [3.557008, 1.566128, 17.305654], [5.856754, 2.73009, 18.514014], [8.080349, 4.023441, 19.220007], [3.630018, 1.439638, 20.167196], [5.850897, 2.735047, 21.096196], [8.08345, 4.011898, 22.002441], [5.558245, 0.667937, 0.475147], [7.784945, 1.953714, 1.386068], [10.011318, 3.254731, 2.312635], [5.561158, 0.648393, 3.270927], [7.782307, 1.958504, 3.958252], [10.094069, 3.109429, 5.164055], [5.713292, 2.980583, 16.080945], [10.17419, 8.120138, 15.357364], [7.939524, 1.697996, 14.432376], [5.716278, 2.975013, 13.501578], [10.169747, 8.127401, 12.603483], [7.94235, 1.694363, 11.693489], [5.715882, 2.979386, 10.767033], [5.717041, 0.404231, 9.854725], [7.942117, 1.699927, 8.9603], [5.718441, 2.976272, 8.029355], [5.713216, 0.411563, 7.109064], [7.946123, 1.690384, 6.384935], [5.785065, 5.42533, 17.304887], [8.085555, 6.589549, 18.512766], [10.309741, 7.884464, 19.220089], [5.858609, 5.299122, 20.166881], [8.079207, 6.594562, 21.087488], [10.313736, 7.875452, 22.002575], [7.788844, 4.530945, 0.474189], [10.018948, 5.809222, 1.357367], [12.23257, 7.101305, 2.312761], [7.799564, 4.527373, 3.269721], [10.006813, 5.821725, 3.895108], [12.319614, 6.967956, 5.167815], [7.941058, 6.839649, 16.079465], [7.945881, 4.260598, 15.356942], [10.167902, 5.557222, 14.432631], [7.945341, 6.833713, 13.500711], [7.941997, 4.269004, 12.603068], [10.170333, 5.554044, 11.686806], [7.944723, 6.838027, 10.764903], [7.946076, 4.26451, 9.85435], [10.169942, 5.558281, 8.944018], [7.953131, 6.831096, 8.02657], [7.946686, 4.275739, 7.103173], [10.17028, 5.560206, 6.312616]]}, "relaxed_by_dft_angstrom": {"symbols": ["Mo", "Mo", "Mo", "Mo", "Mo", "Mo", "Mo", "Mo", "Mo", "Mo", "Mo", "Mo", "Mo", "Mo", "Mo", "Mo", "Mo", "Mo", "Mo", "Mo", "Mo", "Mo", "Mo", "Mo", "Mo", "Mo", "Mo", "Mo", "Mo", "Mo", "Mo", "Mo", "Mo", "Mo", "Mo", "Mo", "Mo", "Mo", "Mo", "Mo", "Mo", "Mo", "Mo", "Mo", "Mo", "Mo", "Mo", "Mo", "Mo", "Mo", "Mo", "Mo", "Mo", "Mo", "Mo", "Mo", "Mo", "Mo", "Mo", "Mo", "Mo", "Mo", "Mo", "Mo", "Mo", "Mo", "Mo", "Mo", "Mo", "Mo", "Mo", "Mo", "Mo", "Mo", "Mo", "Mo", "Mo", "Mo", "Mo", "Mo", "Mo", "Mo", "Tc", "Mo", "Mo", "Mo", "Mo", "Mo", "Mo", "Mo", "Mo", "Mo", "Mo", "Mo", "Mo", "Mo"], "cell": [[8.912657, 0.0, 0.0], [4.456328, 7.718587, 0.0], [-1.931076, 0.771859, 22.430559]], "positions": [[-0.900166, 1.56738, 17.301101], [1.40079, 2.729313, 18.513833], [3.623366, 4.0231, 19.220681], [-0.826236, 1.43818, 20.162267], [1.396011, 2.732709, 21.096267], [3.628035, 4.012181, 21.999735], [1.102284, 0.668396, 0.481061], [3.342321, 1.952332, 1.386869], [5.556589, 3.243972, 2.301353], [1.108121, 0.656272, 3.263639], [3.334597, 1.95052, 3.954978], [5.638471, 3.112206, 5.16225], [1.257346, 2.978846, 16.08108], [5.718695, 8.120261, 15.353377], [3.484036, 1.699627, 14.431085], [1.260441, 2.977823, 13.49975], [5.71343, 8.129583, 12.604416], [3.485474, 1.696589, 11.692953], [1.258216, 2.982741, 10.765569], [1.258197, 0.410105, 9.853738], [3.481703, 1.704984, 8.960079], [1.2605, 2.993633, 8.018684], [1.251974, 0.418953, 7.114448], [3.484376, 1.69037, 6.382482], [1.328412, 5.425454, 17.303366], [3.627483, 6.586452, 18.513707], [5.85051, 7.882734, 19.219594], [1.401733, 5.297532, 20.165621], [3.624237, 6.592443, 21.095746], [5.852245, 7.874529, 22.002934], [3.327063, 4.530141, 0.473733], [5.56295, 5.800133, 1.384925], [7.792201, 7.098201, 2.315528], [3.330798, 4.519792, 3.276568], [5.561901, 5.809526, 3.950841], [7.872498, 6.967018, 5.179148], [3.487101, 6.841384, 16.081198], [3.490113, 4.261045, 15.357264], [5.711595, 5.557697, 14.430866], [3.487516, 6.834593, 13.500231], [3.484592, 4.270669, 12.602677], [5.713454, 5.556326, 11.692164], [3.486448, 6.841341, 10.765545], [3.485643, 4.267775, 9.853829], [5.710252, 5.561024, 8.958314], [3.480422, 6.833331, 8.024095], [3.471841, 4.283299, 7.093751], [5.717161, 5.564377, 6.38082], [3.557193, 1.566007, 17.305131], [5.854984, 2.728962, 18.513194], [8.079604, 4.020555, 19.221054], [3.629567, 1.436725, 20.16584], [5.851206, 2.733505, 21.095894], [8.084012, 4.007574, 22.002138], [5.559278, 0.663146, 0.474584], [7.783768, 1.952241, 1.387817], [10.013896, 3.249274, 2.314784], [5.56387, 0.641044, 3.280995], [7.788468, 1.950842, 3.956973], [10.09316, 3.113086, 5.174327], [5.715015, 2.979822, 16.079837], [10.174722, 8.120035, 15.354898], [7.940348, 1.699135, 14.43064], [5.716171, 2.976989, 13.500481], [10.169459, 8.129244, 12.603964], [7.941629, 1.696577, 11.693611], [5.714813, 2.982365, 10.76581], [5.715312, 0.408475, 9.854709], [7.941187, 1.703501, 8.960661], [5.714843, 2.982731, 8.027502], [5.708709, 0.414634, 7.119089], [7.942888, 1.693791, 6.383985], [5.785579, 5.425297, 17.304367], [8.085192, 6.58667, 18.509554], [10.309771, 7.883299, 19.220748], [5.858645, 5.29832, 20.165897], [8.080225, 6.592541, 21.087543], [10.316039, 7.874716, 22.002096], [7.7915, 4.530236, 0.473719], [10.019308, 5.807122, 1.350456], [12.234727, 7.09761, 2.316631], [7.798622, 4.520944, 3.277103], [10.017371, 5.805155, 3.876178], [12.319189, 6.969521, 5.180694], [7.941758, 6.840026, 16.078028], [7.947067, 4.261123, 15.355646], [10.169246, 5.557708, 14.432133], [7.945524, 6.834803, 13.499347], [7.941849, 4.270794, 12.603413], [10.169944, 5.55652, 11.68673], [7.94277, 6.841315, 10.765365], [7.944297, 4.267485, 9.854408], [10.168904, 5.560027, 8.946477], [7.950633, 6.835125, 8.027043], [7.943499, 4.281959, 7.105217], [10.164687, 5.571724, 6.300046]]}}, {"cell": "Σ3(111) tilt boundary with one Tc", "site": "in place of one Mo, 0.0 Å from site 3, 14 neighbours at 2.70–3.31 Å and the next at 4.45", "energy_from_the_grain_eV": -0.286, "k_mesh": [5, 5, 2], "energy_eV": -477313.6276411244, "stress_GPa": [[2.4114, -0.0109, 0.0167], [-0.0109, 2.4025, -0.0528], [0.0167, -0.0528, 1.2284]], "total_site_moment_bohr_magnetons": 0.0, "start_made_by": "relaxation in the learned potential PET-OMat", "start_angstrom": {"symbols": ["Mo", "Mo", "Mo", "Mo", "Mo", "Mo", "Mo", "Mo", "Mo", "Mo", "Mo", "Mo", "Mo", "Mo", "Mo", "Mo", "Mo", "Mo", "Mo", "Mo", "Mo", "Mo", "Mo", "Mo", "Mo", "Mo", "Mo", "Mo", "Mo", "Mo", "Mo", "Mo", "Mo", "Mo", "Mo", "Mo", "Mo", "Mo", "Mo", "Mo", "Mo", "Mo", "Mo", "Mo", "Mo", "Mo", "Mo", "Mo", "Tc", "Mo", "Mo", "Mo", "Mo", "Mo", "Mo", "Mo", "Mo", "Mo", "Mo", "Mo", "Mo", "Mo", "Mo", "Mo", "Mo", "Mo", "Mo", "Mo", "Mo", "Mo", "Mo", "Mo", "Mo", "Mo", "Mo", "Mo", "Mo", "Mo", "Mo", "Mo", "Mo", "Mo", "Mo", "Mo", "Mo", "Mo", "Mo", "Mo", "Mo", "Mo", "Mo", "Mo", "Mo", "Mo", "Mo", "Mo"], "cell": [[8.912657, 0.0, 0.0], [4.456328, 7.718587, 0.0], [-1.931076, 0.771859, 22.430559]], "positions": [[-0.898982, 1.574536, 17.305301], [1.427875, 2.711634, 18.505904], [3.63749, 4.013475, 19.204989], [-0.811472, 1.433831, 20.154106], [1.408496, 2.727123, 21.084293], [3.640757, 4.005396, 21.989286], [1.115601, 0.663094, 0.463704], [3.346879, 1.944329, 1.369767], [5.568497, 3.240751, 2.300288], [1.118573, 0.656126, 3.243762], [3.341227, 1.951467, 3.952164], [5.638421, 3.111859, 5.160034], [1.250632, 2.986973, 16.079353], [5.708512, 8.128962, 15.370519], [3.470992, 1.706541, 14.444055], [1.250584, 2.980965, 13.5061], [5.703389, 8.135821, 12.612504], [3.475122, 1.69997, 11.694845], [1.248616, 2.984885, 10.772825], [1.248655, 0.410283, 9.86121], [3.474304, 1.70422, 8.963759], [1.250907, 2.980826, 8.033711], [1.245265, 0.418755, 7.108782], [3.476999, 1.699016, 6.384424], [1.321973, 5.421014, 17.30389], [3.64302, 6.579308, 18.507419], [5.867401, 7.876441, 19.205138], [1.414773, 5.287808, 20.153894], [3.63647, 6.586822, 21.084082], [5.870545, 7.867479, 21.989236], [3.34405, 4.522791, 0.463545], [5.575229, 5.803529, 1.36909], [7.796316, 7.098884, 2.300355], [3.347074, 4.51536, 3.243521], [5.569685, 5.810602, 3.95224], [7.866758, 6.970849, 5.160283], [3.471699, 6.84886, 16.083206], [3.478327, 4.26628, 15.370331], [5.701937, 5.564834, 14.442393], [3.476748, 6.841203, 13.509031], [3.473788, 4.273779, 12.612446], [5.702692, 5.560299, 11.700334], [3.476527, 6.844256, 10.774484], [3.477403, 4.270292, 9.861127], [5.702416, 5.563701, 8.963818], [3.478996, 6.839986, 8.03389], [3.473227, 4.277998, 7.108623], [5.705085, 5.558506, 6.384709], [3.556725, 1.564694, 17.305047], [5.861742, 2.71221, 18.508899], [8.093845, 4.016611, 19.214545], [3.643953, 1.430722, 20.151645], [5.863583, 2.726371, 21.085801], [8.096902, 4.0076, 21.990978], [5.571329, 0.663975, 0.469314], [7.803323, 1.944256, 1.370239], [10.024812, 3.239929, 2.299746], [5.574921, 0.656136, 3.243778], [7.797698, 1.951355, 3.952441], [10.094737, 3.111863, 5.160313], [5.68997, 2.986272, 16.081453], [10.160347, 8.129542, 15.370355], [7.926839, 1.708059, 14.443157], [5.704005, 2.981706, 13.507176], [10.156798, 8.135781, 12.612355], [7.930838, 1.70023, 11.700454], [5.704495, 2.98499, 10.773126], [5.706129, 0.410117, 9.861043], [7.93059, 1.704303, 8.963826], [5.707199, 2.980734, 8.033708], [5.701527, 0.418864, 7.108734], [7.933428, 1.699124, 6.384822], [5.793832, 5.420445, 17.303133], [8.100165, 6.58719, 18.511648], [10.32049, 7.876076, 19.205076], [5.87397, 5.288021, 20.15321], [8.09282, 6.588824, 21.086903], [10.323638, 7.867504, 21.989522], [7.799642, 4.522866, 0.463445], [10.031551, 5.803618, 1.370677], [12.253547, 7.098948, 2.300061], [7.80321, 4.515377, 3.243602], [10.026257, 5.810224, 3.952834], [12.32287, 6.971034, 5.160136], [7.927512, 6.864625, 16.084727], [7.935884, 4.268097, 15.360137], [10.152954, 5.565624, 14.442499], [7.932982, 6.841606, 13.509091], [7.930361, 4.275115, 12.610679], [10.159371, 5.560441, 11.700472], [7.932711, 6.844285, 10.773797], [7.933733, 4.269739, 9.861538], [10.158758, 5.563739, 8.963896], [7.935164, 6.840014, 8.03412], [7.929465, 4.278017, 7.108775], [10.161118, 5.558597, 6.385219]]}, "relaxed_by_dft_angstrom": {"symbols": ["Mo", "Mo", "Mo", "Mo", "Mo", "Mo", "Mo", "Mo", "Mo", "Mo", "Mo", "Mo", "Mo", "Mo", "Mo", "Mo", "Mo", "Mo", "Mo", "Mo", "Mo", "Mo", "Mo", "Mo", "Mo", "Mo", "Mo", "Mo", "Mo", "Mo", "Mo", "Mo", "Mo", "Mo", "Mo", "Mo", "Mo", "Mo", "Mo", "Mo", "Mo", "Mo", "Mo", "Mo", "Mo", "Mo", "Mo", "Mo", "Tc", "Mo", "Mo", "Mo", "Mo", "Mo", "Mo", "Mo", "Mo", "Mo", "Mo", "Mo", "Mo", "Mo", "Mo", "Mo", "Mo", "Mo", "Mo", "Mo", "Mo", "Mo", "Mo", "Mo", "Mo", "Mo", "Mo", "Mo", "Mo", "Mo", "Mo", "Mo", "Mo", "Mo", "Mo", "Mo", "Mo", "Mo", "Mo", "Mo", "Mo", "Mo", "Mo", "Mo", "Mo", "Mo", "Mo", "Mo"], "cell": [[8.912657, 0.0, 0.0], [4.456328, 7.718587, 0.0], [-1.931076, 0.771859, 22.430559]], "positions": [[-0.899181, 1.575789, 17.301235], [1.427665, 2.714944, 18.505728], [3.635092, 4.018716, 19.208789], [-0.813097, 1.434048, 20.150393], [1.408108, 2.727286, 21.083979], [3.640606, 4.005607, 21.988919], [1.115565, 0.663235, 0.464426], [3.345552, 1.944908, 1.369355], [5.568943, 3.239438, 2.301281], [1.118726, 0.654557, 3.241901], [3.341871, 1.949498, 3.952772], [5.637488, 3.112832, 5.159681], [1.250923, 2.981095, 16.079368], [5.712183, 8.124947, 15.371971], [3.472344, 1.70563, 14.441112], [1.25053, 2.981137, 13.507478], [5.704149, 8.135839, 12.613324], [3.474769, 1.700472, 11.696641], [1.247134, 2.986136, 10.773758], [1.248182, 0.411305, 9.860637], [3.473825, 1.705058, 8.966166], [1.249707, 2.982293, 8.033889], [1.243905, 0.419794, 7.109438], [3.476094, 1.700435, 6.386237], [1.321937, 5.421166, 17.303274], [3.640292, 6.580547, 18.507937], [5.864458, 7.878765, 19.204289], [1.412867, 5.28955, 20.151379], [3.635117, 6.588468, 21.083861], [5.870824, 7.86775, 21.988971], [3.344201, 4.523283, 0.464009], [5.575204, 5.80328, 1.36816], [7.796871, 7.098409, 2.300789], [3.347175, 4.514229, 3.242527], [5.570467, 5.809, 3.952489], [7.865722, 6.972722, 5.15928], [3.475118, 6.845282, 16.084189], [3.48156, 4.261745, 15.376529], [5.702807, 5.562908, 14.444776], [3.479133, 6.838726, 13.510129], [3.474101, 4.272768, 12.612984], [5.702796, 5.560473, 11.699588], [3.475933, 6.845533, 10.775757], [3.47662, 4.271054, 9.861033], [5.701534, 5.564529, 8.965781], [3.478092, 6.841423, 8.033754], [3.472107, 4.279293, 7.109412], [5.704585, 5.559193, 6.385106], [3.559735, 1.566586, 17.304196], [5.856584, 2.718291, 18.509641], [8.094063, 4.016474, 19.208005], [3.643619, 1.430506, 20.155261], [5.864534, 2.727099, 21.085196], [8.096746, 4.007735, 21.990188], [5.571158, 0.664217, 0.468367], [7.80398, 1.944647, 1.369437], [10.025215, 3.23986, 2.29909], [5.574818, 0.655227, 3.24012], [7.799391, 1.949353, 3.952315], [10.093998, 3.113311, 5.159839], [5.696233, 2.977387, 16.080365], [10.165799, 8.124397, 15.367033], [7.928717, 1.705816, 14.442913], [5.705696, 2.981761, 13.508015], [10.157273, 8.135464, 12.613228], [7.931375, 1.700041, 11.700226], [5.70488, 2.986258, 10.774208], [5.704845, 0.411363, 9.860592], [7.930034, 1.705098, 8.964957], [5.706235, 2.982346, 8.033701], [5.700273, 0.419896, 7.10941], [7.932438, 1.700292, 6.385367], [5.793332, 5.420569, 17.305696], [8.094542, 6.587954, 18.511005], [10.31689, 7.879145, 19.199286], [5.87255, 5.289564, 20.151705], [8.092598, 6.587077, 21.085869], [10.322838, 7.867905, 21.9893], [7.798688, 4.523612, 0.463787], [10.031371, 5.802591, 1.369789], [12.254042, 7.098347, 2.300292], [7.803227, 4.51417, 3.242654], [10.027318, 5.809025, 3.952498], [12.322067, 6.972864, 5.159449], [7.934235, 6.859354, 16.083759], [7.937649, 4.267605, 15.366418], [10.155891, 5.563028, 14.443497], [7.934153, 6.84072, 13.509153], [7.930598, 4.2753, 12.611738], [10.159852, 5.560292, 11.700016], [7.932274, 6.844209, 10.774408], [7.93299, 4.270651, 9.861172], [10.158563, 5.564583, 8.965273], [7.934164, 6.841245, 8.033619], [7.92858, 4.279284, 7.108884], [10.160564, 5.55957, 6.385502]]}}, {"cell": "Σ3(111) tilt boundary with one Tc", "site": "in place of one Mo, 0.1 Å from site 2, 13 neighbours at 2.64–3.32 Å and the next at 3.89", "energy_from_the_grain_eV": -0.176, "k_mesh": [5, 5, 2], "energy_eV": -477313.5184162307, "stress_GPa": [[2.3324, -0.0118, 0.0806], [-0.0118, 2.3287, -0.187], [0.0806, -0.187, 1.153]], "total_site_moment_bohr_magnetons": 0.0, "start_made_by": "relaxation in the learned potential PET-OMat", "start_angstrom": {"symbols": ["Mo", "Mo", "Mo", "Mo", "Mo", "Mo", "Mo", "Mo", "Mo", "Mo", "Mo", "Mo", "Mo", "Mo", "Mo", "Mo", "Mo", "Mo", "Mo", "Mo", "Mo", "Mo", "Mo", "Mo", "Mo", "Mo", "Mo", "Mo", "Mo", "Mo", "Mo", "Mo", "Mo", "Mo", "Mo", "Mo", "Mo", "Mo", "Mo", "Mo", "Mo", "Mo", "Mo", "Mo", "Mo", "Mo", "Mo", "Mo", "Mo", "Mo", "Mo", "Mo", "Mo", "Mo", "Mo", "Mo", "Mo", "Mo", "Mo", "Mo", "Mo", "Mo", "Mo", "Mo", "Mo", "Mo", "Mo", "Mo", "Mo", "Mo", "Tc", "Mo", "Mo", "Mo", "Mo", "Mo", "Mo", "Mo", "Mo", "Mo", "Mo", "Mo", "Mo", "Mo", "Mo", "Mo", "Mo", "Mo", "Mo", "Mo", "Mo", "Mo", "Mo", "Mo", "Mo", "Mo"], "cell": [[8.912657, 0.0, 0.0], [4.456328, 7.718587, 0.0], [-1.931076, 0.771859, 22.430559]], "positions": [[-0.898882, 1.565096, 17.303111], [1.410995, 2.725543, 18.509603], [3.634279, 4.019592, 19.217591], [-0.815034, 1.43409, 20.163534], [1.4063, 2.729023, 21.091701], [3.639202, 4.007921, 21.99808], [1.114709, 0.66216, 0.470663], [3.346567, 1.943507, 1.377539], [5.568489, 3.236437, 2.30963], [1.119534, 0.650799, 3.247711], [3.333915, 1.951217, 3.964966], [5.641092, 3.099857, 5.171998], [1.248317, 2.983818, 16.079592], [5.709779, 8.123789, 15.356413], [3.473097, 1.70269, 14.432952], [1.250648, 2.979451, 13.497956], [5.703745, 8.133459, 12.602421], [3.478184, 1.698564, 11.690065], [1.248735, 2.985526, 10.763427], [1.249494, 0.412663, 9.851202], [3.472515, 1.706278, 8.960918], [1.250133, 2.983246, 8.013558], [1.243914, 0.430205, 7.092742], [3.50197, 1.69027, 6.390835], [1.329611, 5.424609, 17.303453], [3.63898, 6.58477, 18.509786], [5.862677, 7.879263, 19.217311], [1.413253, 5.293643, 20.16359], [3.63456, 6.58841, 21.091118], [5.86779, 7.867913, 21.997805], [3.343844, 4.522665, 0.470787], [5.574148, 5.803102, 1.375309], [7.798376, 7.098218, 2.308396], [3.351493, 4.513946, 3.248527], [5.568722, 5.811231, 3.95801], [7.88249, 6.973357, 5.171414], [3.476941, 6.842955, 16.079346], [3.481319, 4.263992, 15.356597], [5.702292, 5.561474, 14.431615], [3.479685, 6.838317, 13.500221], [3.475076, 4.273274, 12.602705], [5.704079, 5.559315, 11.690348], [3.475595, 6.845241, 10.76561], [3.476204, 4.270272, 9.8523], [5.702589, 5.565455, 8.958989], [3.490396, 6.836026, 8.030294], [3.46511, 4.278217, 7.097715], [5.705328, 5.559352, 6.387258], [3.557951, 1.565171, 17.303311], [5.867303, 2.725552, 18.509812], [8.090863, 4.019763, 19.216946], [3.641293, 1.434194, 20.163675], [5.862843, 2.729081, 21.091232], [8.095538, 4.008466, 21.996686], [5.570693, 0.663649, 0.471443], [7.802747, 1.943803, 1.376627], [10.025763, 3.236567, 2.300864], [5.57598, 0.65384, 3.25064], [7.809487, 1.952883, 3.95952], [10.093798, 3.115811, 5.154096], [5.704737, 2.983919, 16.079546], [10.165959, 8.123289, 15.354935], [7.931555, 1.702624, 14.432745], [5.707084, 2.980292, 13.500559], [10.160068, 8.132815, 12.611358], [7.929949, 1.698475, 11.689975], [5.705288, 2.983293, 10.76605], [5.706395, 0.410887, 9.846672], [7.931513, 1.705535, 8.959245], [5.706741, 2.993949, 8.035188], [5.697299, 0.426816, 7.157964], [7.905152, 1.690231, 6.389647], [5.785674, 5.424603, 17.303448], [8.095569, 6.584617, 18.509788], [10.318824, 7.879257, 19.217356], [5.869101, 5.293713, 20.163449], [8.090817, 6.588234, 21.09084], [10.322959, 7.867954, 21.997685], [7.797821, 4.522938, 0.470495], [10.030727, 5.802403, 1.375737], [12.250716, 7.0985, 2.308344], [7.797948, 4.515035, 3.247557], [10.026309, 5.793046, 3.952176], [12.304987, 6.977552, 5.17141], [7.932551, 6.842911, 16.079562], [7.938117, 4.264025, 15.356497], [10.158844, 5.560208, 14.432708], [7.934604, 6.838343, 13.500464], [7.932561, 4.273263, 12.602812], [10.160494, 5.562042, 11.689893], [7.935231, 6.845303, 10.76578], [7.935564, 4.27007, 9.852788], [10.15908, 5.565708, 8.957313], [7.924574, 6.836692, 8.032354], [7.936017, 4.277893, 7.098958], [10.159864, 5.591755, 6.388041]]}, "relaxed_by_dft_angstrom": {"symbols": ["Mo", "Mo", "Mo", "Mo", "Mo", "Mo", "Mo", "Mo", "Mo", "Mo", "Mo", "Mo", "Mo", "Mo", "Mo", "Mo", "Mo", "Mo", "Mo", "Mo", "Mo", "Mo", "Mo", "Mo", "Mo", "Mo", "Mo", "Mo", "Mo", "Mo", "Mo", "Mo", "Mo", "Mo", "Mo", "Mo", "Mo", "Mo", "Mo", "Mo", "Mo", "Mo", "Mo", "Mo", "Mo", "Mo", "Mo", "Mo", "Mo", "Mo", "Mo", "Mo", "Mo", "Mo", "Mo", "Mo", "Mo", "Mo", "Mo", "Mo", "Mo", "Mo", "Mo", "Mo", "Mo", "Mo", "Mo", "Mo", "Mo", "Mo", "Tc", "Mo", "Mo", "Mo", "Mo", "Mo", "Mo", "Mo", "Mo", "Mo", "Mo", "Mo", "Mo", "Mo", "Mo", "Mo", "Mo", "Mo", "Mo", "Mo", "Mo", "Mo", "Mo", "Mo", "Mo", "Mo"], "cell": [[8.912657, 0.0, 0.0], [4.456328, 7.718587, 0.0], [-1.931076, 0.771859, 22.430559]], "positions": [[-0.899048, 1.565801, 17.301294], [1.411958, 2.722087, 18.510056], [3.634719, 4.016333, 19.218195], [-0.814087, 1.431244, 20.161867], [1.407422, 2.725877, 21.093121], [3.640498, 4.00419, 21.997821], [1.116322, 0.657479, 0.47014], [3.350259, 1.939422, 1.378531], [5.571977, 3.229686, 2.312532], [1.121174, 0.644125, 3.240898], [3.32976, 1.947762, 3.967731], [5.640054, 3.098383, 5.174955], [1.249159, 2.983904, 16.080565], [5.710109, 8.124308, 15.356676], [3.47266, 1.704722, 14.434474], [1.250651, 2.981143, 13.498204], [5.703018, 8.136195, 12.603791], [3.479024, 1.700114, 11.691401], [1.246952, 2.989105, 10.761716], [1.247234, 0.416937, 9.851287], [3.471758, 1.708897, 8.963438], [1.24737, 2.987927, 8.006436], [1.2409, 0.432836, 7.092136], [3.50689, 1.692959, 6.396724], [1.329587, 5.42524, 17.301641], [3.639582, 6.581182, 18.508859], [5.863481, 7.876575, 19.217369], [1.414095, 5.29074, 20.1622], [3.636083, 6.585232, 21.090124], [5.86956, 7.865325, 21.998112], [3.346859, 4.520062, 0.470286], [5.575765, 5.799518, 1.370169], [7.802477, 7.09299, 2.309831], [3.354133, 4.509397, 3.24411], [5.572619, 5.803391, 3.950056], [7.883661, 6.977796, 5.171215], [3.47705, 6.843594, 16.079108], [3.481726, 4.264938, 15.356699], [5.70212, 5.563331, 14.431734], [3.480658, 6.839571, 13.500384], [3.473985, 4.275249, 12.60406], [5.702996, 5.561735, 11.691482], [3.473767, 6.848925, 10.766788], [3.472624, 4.273877, 9.85207], [5.700153, 5.568841, 8.959722], [3.488113, 6.84004, 8.027733], [3.463221, 4.28413, 7.096547], [5.701641, 5.56667, 6.378983], [3.55806, 1.565935, 17.300835], [5.866947, 2.722003, 18.509859], [8.091323, 4.016725, 19.216043], [3.642223, 1.431324, 20.162873], [5.86418, 2.725815, 21.092066], [8.097166, 4.004944, 21.99654], [5.57218, 0.660814, 0.474088], [7.802004, 1.940044, 1.377348], [10.028989, 3.231537, 2.294153], [5.578586, 0.647553, 3.272153], [7.822889, 1.949522, 3.961766], [10.091263, 3.119342, 5.14063], [5.705541, 2.98493, 16.079759], [10.166272, 8.124269, 15.351531], [7.932185, 1.704729, 14.43431], [5.70688, 2.983725, 13.50073], [10.158893, 8.135245, 12.614247], [7.927086, 1.700089, 11.691321], [5.703728, 2.986528, 10.767116], [5.704223, 0.41395, 9.844559], [7.928678, 1.707773, 8.962266], [5.704931, 3.004055, 8.03616], [5.694276, 0.433207, 7.154484], [7.894647, 1.694405, 6.395763], [5.785708, 5.425284, 17.302821], [8.095703, 6.581946, 18.509943], [10.319122, 7.876121, 19.216563], [5.870471, 5.290669, 20.162149], [8.092185, 6.585422, 21.091866], [10.324105, 7.865257, 21.998468], [7.798671, 4.51982, 0.469951], [10.031841, 5.801138, 1.376254], [12.252592, 7.093931, 2.308816], [7.800266, 4.509593, 3.24496], [10.030942, 5.777797, 3.953566], [12.30183, 6.981146, 5.169872], [7.933456, 6.843381, 16.079789], [7.938637, 4.264905, 15.356754], [10.158646, 5.56073, 14.434289], [7.932918, 6.83944, 13.500597], [7.931666, 4.275459, 12.604451], [10.159418, 5.566352, 11.69128], [7.93336, 6.848779, 10.766675], [7.935348, 4.273459, 9.852924], [10.157538, 5.570273, 8.960732], [7.920515, 6.839345, 8.030711], [7.930796, 4.284168, 7.100276], [10.155632, 5.604525, 6.39333]]}}, {"cell": "clean Σ5(310) tilt boundary", "k_mesh": [4, 3, 2], "energy_eV": -536478.7036538422, "stress_GPa": [[3.341, 0.0, -0.0], [0.0, 1.9473, -0.0], [-0.0, -0.0, 0.4191]], "total_site_moment_bohr_magnetons": 0.0, "start_made_by": "relaxation in the learned potential PET-OMat", "start_angstrom": {"symbols": ["Mo", "Mo", "Mo", "Mo", "Mo", "Mo", "Mo", "Mo", "Mo", "Mo", "Mo", "Mo", "Mo", "Mo", "Mo", "Mo", "Mo", "Mo", "Mo", "Mo", "Mo", "Mo", "Mo", "Mo", "Mo", "Mo", "Mo", "Mo", "Mo", "Mo", "Mo", "Mo", "Mo", "Mo", "Mo", "Mo", "Mo", "Mo", "Mo", "Mo", "Mo", "Mo", "Mo", "Mo", "Mo", "Mo", "Mo", "Mo", "Mo", "Mo", "Mo", "Mo", "Mo", "Mo", "Mo", "Mo", "Mo", "Mo", "Mo", "Mo", "Mo", "Mo", "Mo", "Mo", "Mo", "Mo", "Mo", "Mo", "Mo", "Mo", "Mo", "Mo", "Mo", "Mo", "Mo", "Mo", "Mo", "Mo", "Mo", "Mo", "Mo", "Mo", "Mo", "Mo", "Mo", "Mo", "Mo", "Mo", "Mo", "Mo", "Mo", "Mo", "Mo", "Mo", "Mo", "Mo", "Mo", "Mo", "Mo", "Mo", "Mo", "Mo", "Mo", "Mo", "Mo", "Mo", "Mo", "Mo"], "cell": [[9.4533, 0.0, 0.0], [0.0, 9.964653, 0.0], [0.0, 0.0, 18.447028]], "positions": [[1.595761, 3.231498, 14.533209], [3.253524, 1.236072, 15.439747], [3.229547, 4.246029, 16.446156], [1.664673, 2.236497, 17.459469], [0.089123, 0.262707, 18.42249], [3.229547, 3.235501, 0.988775], [1.677974, 1.263132, 1.995184], [1.595761, 4.250032, 2.901722], [3.5426, 2.213315, 4.105708], [1.96705, 0.285889, 13.329222], [2.338338, 3.231498, 12.125236], [0.680576, 1.236072, 11.218698], [3.855652, 4.246029, 10.212289], [2.269427, 2.236497, 9.198976], [0.693877, 0.262707, 8.235955], [3.855652, 3.235501, 7.222642], [2.256126, 1.263132, 6.216233], [2.338338, 4.250032, 5.309695], [3.171311, 8.213825, 14.533209], [4.829074, 6.218399, 15.439747], [4.805097, 9.228356, 16.446156], [3.240223, 7.218823, 17.459469], [1.664673, 5.245033, 18.42249], [4.805097, 8.217828, 0.988775], [3.253524, 6.245458, 1.995184], [3.171311, 9.232358, 2.901722], [5.11815, 7.195641, 4.105708], [3.5426, 5.268216, 13.329222], [3.913888, 8.213825, 12.125236], [2.256126, 6.218399, 11.218698], [5.431202, 9.228356, 10.212289], [3.844977, 7.218823, 9.198976], [2.269427, 5.245033, 8.235955], [5.431202, 8.217828, 7.222642], [3.831676, 6.245458, 6.216233], [3.913888, 9.232358, 5.309695], [4.746861, 3.231498, 14.533209], [6.404624, 1.236072, 15.439747], [6.380647, 4.246029, 16.446156], [4.815773, 2.236497, 17.459469], [3.240223, 0.262707, 18.42249], [6.380647, 3.235501, 0.988775], [4.829074, 1.263132, 1.995184], [4.746861, 4.250032, 2.901722], [6.6937, 2.213315, 4.105708], [5.11815, 0.285889, 13.329222], [5.489438, 3.231498, 12.125236], [3.831676, 1.236072, 11.218698], [7.006752, 4.246029, 10.212289], [5.420527, 2.236497, 9.198976], [3.844977, 0.262707, 8.235955], [7.006752, 3.235501, 7.222642], [5.407226, 1.263132, 6.216233], [5.489438, 4.250032, 5.309695], [6.322411, 8.213825, 14.533209], [7.980174, 6.218399, 15.439747], [7.956197, 9.228356, 16.446156], [6.391323, 7.218823, 17.459469], [4.815773, 5.245033, 18.42249], [7.956197, 8.217828, 0.988775], [6.404624, 6.245458, 1.995184], [6.322411, 9.232358, 2.901722], [8.26925, 7.195641, 4.105708], [6.6937, 5.268216, 13.329222], [7.064988, 8.213825, 12.125236], [5.407226, 6.218399, 11.218698], [8.582302, 9.228356, 10.212289], [6.996077, 7.218823, 9.198976], [5.420527, 5.245033, 8.235955], [8.582302, 8.217828, 7.222642], [6.982776, 6.245458, 6.216233], [7.064988, 9.232358, 5.309695], [7.897961, 3.231498, 14.533209], [0.102424, 1.236072, 15.439747], [0.078447, 4.246029, 16.446156], [7.966873, 2.236497, 17.459469], [6.391323, 0.262707, 18.42249], [0.078447, 3.235501, 0.988775], [7.980174, 1.263132, 1.995184], [7.897961, 4.250032, 2.901722], [0.3915, 2.213315, 4.105708], [8.26925, 0.285889, 13.329222], [8.640538, 3.231498, 12.125236], [6.982776, 1.236072, 11.218698], [0.704552, 4.246029, 10.212289], [8.571627, 2.236497, 9.198976], [6.996077, 0.262707, 8.235955], [0.704552, 3.235501, 7.222642], [8.558326, 1.263132, 6.216233], [8.640538, 4.250032, 5.309695], [0.020211, 8.213825, 14.533209], [1.677974, 6.218399, 15.439747], [1.653997, 9.228356, 16.446156], [0.089123, 7.218823, 17.459469], [7.966873, 5.245033, 18.42249], [1.653997, 8.217828, 0.988775], [0.102424, 6.245458, 1.995184], [0.020211, 9.232358, 2.901722], [1.96705, 7.195641, 4.105708], [0.3915, 5.268216, 13.329222], [0.762788, 8.213825, 12.125236], [8.558326, 6.218399, 11.218698], [2.280102, 9.228356, 10.212289], [0.693877, 7.218823, 9.198976], [8.571627, 5.245033, 8.235955], [2.280102, 8.217828, 7.222642], [0.680576, 6.245458, 6.216233], [0.762788, 9.232358, 5.309695]]}, "relaxed_by_dft_angstrom": {"symbols": ["Mo", "Mo", "Mo", "Mo", "Mo", "Mo", "Mo", "Mo", "Mo", "Mo", "Mo", "Mo", "Mo", "Mo", "Mo", "Mo", "Mo", "Mo", "Mo", "Mo", "Mo", "Mo", "Mo", "Mo", "Mo", "Mo", "Mo", "Mo", "Mo", "Mo", "Mo", "Mo", "Mo", "Mo", "Mo", "Mo", "Mo", "Mo", "Mo", "Mo", "Mo", "Mo", "Mo", "Mo", "Mo", "Mo", "Mo", "Mo", "Mo", "Mo", "Mo", "Mo", "Mo", "Mo", "Mo", "Mo", "Mo", "Mo", "Mo", "Mo", "Mo", "Mo", "Mo", "Mo", "Mo", "Mo", "Mo", "Mo", "Mo", "Mo", "Mo", "Mo", "Mo", "Mo", "Mo", "Mo", "Mo", "Mo", "Mo", "Mo", "Mo", "Mo", "Mo", "Mo", "Mo", "Mo", "Mo", "Mo", "Mo", "Mo", "Mo", "Mo", "Mo", "Mo", "Mo", "Mo", "Mo", "Mo", "Mo", "Mo", "Mo", "Mo", "Mo", "Mo", "Mo", "Mo", "Mo", "Mo"], "cell": [[9.4533, 0.0, 0.0], [0.0, 9.964653, 0.0], [0.0, 0.0, 18.447028]], "positions": [[1.545399, 3.231397, 14.525687], [3.215386, 1.236383, 15.444027], [3.210681, 4.246553, 16.451432], [1.638104, 2.239576, 17.453276], [0.062554, 0.259628, 18.428683], [3.210681, 3.234977, 0.983498], [1.639836, 1.262821, 1.990903], [1.545399, 4.250133, 2.909244], [3.5426, 2.216938, 4.105708], [1.96705, 0.282266, 13.329222], [2.388701, 3.231397, 12.132758], [0.718713, 1.236383, 11.214417], [3.874518, 4.246553, 10.207012], [2.295996, 2.239576, 9.205169], [0.720446, 0.259628, 8.229762], [3.874518, 3.234977, 7.227918], [2.294263, 1.262821, 6.220513], [2.388701, 4.250133, 5.302173], [3.120949, 8.213724, 14.525687], [4.790936, 6.218709, 15.444027], [4.786231, 9.22888, 16.451432], [3.213654, 7.221902, 17.453276], [1.638104, 5.241955, 18.428683], [4.786231, 8.217304, 0.983498], [3.215386, 6.245147, 1.990903], [3.120949, 9.23246, 2.909244], [5.11815, 7.199264, 4.105708], [3.5426, 5.264593, 13.329222], [3.964251, 8.213724, 12.132758], [2.294263, 6.218709, 11.214417], [5.450068, 9.22888, 10.207012], [3.871546, 7.221902, 9.205169], [2.295996, 5.241955, 8.229762], [5.450068, 8.217304, 7.227918], [3.869813, 6.245147, 6.220513], [3.964251, 9.23246, 5.302173], [4.696499, 3.231397, 14.525687], [6.366486, 1.236383, 15.444027], [6.361781, 4.246553, 16.451432], [4.789204, 2.239576, 17.453276], [3.213654, 0.259628, 18.428683], [6.361781, 3.234977, 0.983498], [4.790936, 1.262821, 1.990903], [4.696499, 4.250133, 2.909244], [6.6937, 2.216938, 4.105708], [5.11815, 0.282266, 13.329222], [5.539801, 3.231397, 12.132758], [3.869813, 1.236383, 11.214417], [7.025618, 4.246553, 10.207012], [5.447096, 2.239576, 9.205169], [3.871546, 0.259628, 8.229762], [7.025618, 3.234977, 7.227918], [5.445363, 1.262821, 6.220513], [5.539801, 4.250133, 5.302173], [6.272049, 8.213724, 14.525687], [7.942036, 6.218709, 15.444027], [7.937331, 9.22888, 16.451432], [6.364754, 7.221902, 17.453276], [4.789204, 5.241955, 18.428683], [7.937331, 8.217304, 0.983498], [6.366486, 6.245147, 1.990903], [6.272049, 9.23246, 2.909244], [8.26925, 7.199264, 4.105708], [6.6937, 5.264593, 13.329222], [7.115351, 8.213724, 12.132758], [5.445363, 6.218709, 11.214417], [8.601168, 9.22888, 10.207012], [7.022646, 7.221902, 9.205169], [5.447096, 5.241955, 8.229762], [8.601168, 8.217304, 7.227918], [7.020913, 6.245147, 6.220513], [7.115351, 9.23246, 5.302173], [7.847599, 3.231397, 14.525687], [0.064286, 1.236383, 15.444027], [0.059581, 4.246553, 16.451432], [7.940304, 2.239576, 17.453276], [6.364754, 0.259628, 18.428683], [0.059581, 3.234977, 0.983498], [7.942036, 1.262821, 1.990903], [7.847599, 4.250133, 2.909244], [0.3915, 2.216938, 4.105708], [8.26925, 0.282266, 13.329222], [8.690901, 3.231397, 12.132758], [7.020913, 1.236383, 11.214417], [0.723418, 4.246553, 10.207012], [8.598196, 2.239576, 9.205169], [7.022646, 0.259628, 8.229762], [0.723418, 3.234977, 7.227918], [8.596463, 1.262821, 6.220513], [8.690901, 4.250133, 5.302173], [-0.030151, 8.213724, 14.525687], [1.639836, 6.218709, 15.444027], [1.635131, 9.22888, 16.451432], [0.062554, 7.221902, 17.453276], [7.940304, 5.241955, 18.428683], [1.635131, 8.217304, 0.983498], [0.064286, 6.245147, 1.990903], [-0.030151, 9.23246, 2.909244], [1.96705, 7.199264, 4.105708], [0.3915, 5.264593, 13.329222], [0.813151, 8.213724, 12.132758], [8.596463, 6.218709, 11.214417], [2.298968, 9.22888, 10.207012], [0.720446, 7.221902, 9.205169], [8.598196, 5.241955, 8.229762], [2.298968, 8.217304, 7.227918], [0.718713, 6.245147, 6.220513], [0.813151, 9.23246, 5.302173]]}}, {"cell": "Σ5(310) tilt boundary with one Tc", "site": "in place of one Mo, 0.1 Å from site 2, with like sites only 2.54 Å apart, 13 neighbours at 2.51–3.38 Å and the next at 4.01", "energy_from_the_grain_eV": -0.327, "k_mesh": [4, 3, 2], "energy_eV": -536920.8770071062, "stress_GPa": [[3.5559, 0.0059, 0.0686], [0.0059, 2.171, -0.0267], [0.0686, -0.0267, 0.6586]], "total_site_moment_bohr_magnetons": 0.0, "start_made_by": "relaxation in the learned potential PET-OMat", "start_angstrom": {"symbols": ["Mo", "Mo", "Mo", "Mo", "Mo", "Mo", "Mo", "Mo", "Mo", "Mo", "Mo", "Mo", "Mo", "Mo", "Mo", "Mo", "Mo", "Mo", "Mo", "Mo", "Mo", "Mo", "Mo", "Mo", "Mo", "Mo", "Mo", "Mo", "Mo", "Mo", "Mo", "Mo", "Mo", "Mo", "Mo", "Mo", "Mo", "Mo", "Mo", "Mo", "Mo", "Mo", "Mo", "Mo", "Mo", "Mo", "Mo", "Mo", "Mo", "Mo", "Mo", "Mo", "Mo", "Mo", "Mo", "Mo", "Mo", "Mo", "Mo", "Mo", "Mo", "Tc", "Mo", "Mo", "Mo", "Mo", "Mo", "Mo", "Mo", "Mo", "Mo", "Mo", "Mo", "Mo", "Mo", "Mo", "Mo", "Mo", "Mo", "Mo", "Mo", "Mo", "Mo", "Mo", "Mo", "Mo", "Mo", "Mo", "Mo", "Mo", "Mo", "Mo", "Mo", "Mo", "Mo", "Mo", "Mo", "Mo", "Mo", "Mo", "Mo", "Mo", "Mo", "Mo", "Mo", "Mo", "Mo", "Mo"], "cell": [[9.4533, 0.0, 0.0], [0.0, 9.964653, 0.0], [0.0, 0.0, 18.447028]], "positions": [[1.548688, 3.23364, 14.533189], [3.218843, 1.236798, 15.453507], [3.215161, 4.246865, 16.458936], [1.644333, 2.239507, 17.463607], [0.068932, 0.261065, 18.438387], [3.212637, 3.240318, 0.99073], [1.655117, 1.262112, 2.003548], [1.548421, 4.254844, 2.914706], [3.544622, 2.217483, 4.107922], [1.968359, 0.284988, 13.337169], [2.386856, 3.234637, 12.138777], [0.716455, 1.240508, 11.219899], [3.87275, 4.250544, 10.212317], [2.292363, 2.243002, 9.211113], [0.715515, 0.262066, 8.233893], [3.870284, 3.240673, 7.232997], [2.287917, 1.266391, 6.227533], [2.385588, 4.253404, 5.308407], [3.123406, 8.216164, 14.530594], [4.793083, 6.219913, 15.452413], [4.791543, 9.229823, 16.462575], [3.216384, 7.221052, 17.456459], [1.643626, 5.241477, 18.436561], [4.789635, 8.216535, 0.989015], [3.220904, 6.249177, 1.99803], [3.143073, 9.229731, 2.910537], [5.12477, 7.213571, 4.106887], [3.544947, 5.265517, 13.335673], [3.963041, 8.217452, 12.137556], [2.29294, 6.223174, 11.221206], [5.448068, 9.232315, 10.211022], [3.868763, 7.225797, 9.207853], [2.293081, 5.246196, 8.23564], [5.448884, 8.224881, 7.226699], [3.868598, 6.251194, 6.21992], [3.953186, 9.240942, 5.311289], [4.700596, 3.232439, 14.535143], [6.369264, 1.236999, 15.454384], [6.365841, 4.247469, 16.461533], [4.794983, 2.237778, 17.470492], [3.223213, 0.260938, 18.440762], [6.364956, 3.234513, 0.995097], [4.817854, 1.244857, 2.021809], [4.699824, 4.25282, 2.913541], [6.691952, 2.206954, 4.104865], [5.12006, 0.284897, 13.337624], [5.538603, 3.235028, 12.139731], [3.867971, 1.240698, 11.221191], [7.023637, 4.25053, 10.212137], [5.443793, 2.243961, 9.212165], [3.867467, 0.263988, 8.237015], [7.022, 3.238827, 7.232564], [5.439003, 1.26826, 6.233887], [5.53763, 4.253532, 5.306015], [6.274718, 8.216647, 14.53264], [7.943686, 6.220055, 15.452031], [7.942866, 9.229687, 16.463082], [6.369551, 7.224251, 17.463044], [4.794553, 5.243101, 18.437167], [7.939265, 8.223762, 0.997514], [6.36957, 6.255806, 2.00266], [6.30258, 9.228129, 2.883163], [8.275857, 7.189701, 4.116386], [6.695113, 5.266998, 13.336537], [7.113726, 8.217534, 12.137858], [5.444252, 6.2232, 11.219596], [8.59845, 9.231751, 10.210091], [7.01979, 7.226327, 9.207102], [5.444607, 5.247721, 8.233531], [8.592581, 8.222462, 7.224361], [7.016482, 6.252228, 6.220824], [7.092688, 9.24704, 5.264263], [7.85006, 3.233421, 14.533201], [0.066876, 1.237198, 15.452495], [0.063441, 4.246766, 16.458913], [7.945818, 2.240631, 17.4648], [6.372304, 0.260603, 18.438344], [0.06508, 3.239475, 0.991347], [7.957104, 1.267971, 2.002914], [7.848964, 4.253125, 2.915623], [0.390796, 2.218457, 4.108886], [8.269837, 0.285696, 13.337317], [8.688984, 3.234802, 12.138804], [7.018914, 1.240095, 11.217865], [0.721324, 4.250413, 10.212068], [8.594896, 2.242273, 9.209136], [7.019522, 0.2605, 8.227098], [0.719305, 3.23734, 7.232589], [8.586046, 1.258976, 6.22125], [8.686608, 4.249482, 5.307547], [-0.02879, 8.217021, 14.528977], [1.641235, 6.220452, 15.453931], [1.6405, 9.231132, 16.46018], [0.070626, 7.221421, 17.453348], [7.944931, 5.246257, 18.437828], [1.638775, 8.220005, 0.991419], [0.067463, 6.250496, 1.99494], [-0.026804, 9.232705, 2.913475], [1.968559, 7.20254, 4.110459], [0.392838, 5.26654, 13.335844], [0.811095, 8.21742, 12.136898], [8.594707, 6.223168, 11.219287], [2.296541, 9.232241, 10.211794], [0.715964, 7.22554, 9.208101], [8.595163, 5.246286, 8.23361], [2.29422, 8.220588, 7.232466], [0.715825, 6.247479, 6.224679], [0.805286, 9.235632, 5.306304]]}, "relaxed_by_dft_angstrom": {"symbols": ["Mo", "Mo", "Mo", "Mo", "Mo", "Mo", "Mo", "Mo", "Mo", "Mo", "Mo", "Mo", "Mo", "Mo", "Mo", "Mo", "Mo", "Mo", "Mo", "Mo", "Mo", "Mo", "Mo", "Mo", "Mo", "Mo", "Mo", "Mo", "Mo", "Mo", "Mo", "Mo", "Mo", "Mo", "Mo", "Mo", "Mo", "Mo", "Mo", "Mo", "Mo", "Mo", "Mo", "Mo", "Mo", "Mo", "Mo", "Mo", "Mo", "Mo", "Mo", "Mo", "Mo", "Mo", "Mo", "Mo", "Mo", "Mo", "Mo", "Mo", "Mo", "Tc", "Mo", "Mo", "Mo", "Mo", "Mo", "Mo", "Mo", "Mo", "Mo", "Mo", "Mo", "Mo", "Mo", "Mo", "Mo", "Mo", "Mo", "Mo", "Mo", "Mo", "Mo", "Mo", "Mo", "Mo", "Mo", "Mo", "Mo", "Mo", "Mo", "Mo", "Mo", "Mo", "Mo", "Mo", "Mo", "Mo", "Mo", "Mo", "Mo", "Mo", "Mo", "Mo", "Mo", "Mo", "Mo", "Mo"], "cell": [[9.4533, 0.0, 0.0], [0.0, 9.964653, 0.0], [0.0, 0.0, 18.447028]], "positions": [[1.546437, 3.236286, 14.532944], [3.220223, 1.238418, 15.45478], [3.212001, 4.247306, 16.456717], [1.641246, 2.240956, 17.463398], [0.066137, 0.263299, 18.439783], [3.209393, 3.241102, 0.991974], [1.657458, 1.259554, 2.003334], [1.546461, 4.253629, 2.919257], [3.540889, 2.21574, 4.108218], [1.96735, 0.28795, 13.33757], [2.390203, 3.235054, 12.140397], [0.716171, 1.24028, 11.217822], [3.875186, 4.250992, 10.212608], [2.295266, 2.243601, 9.211431], [0.718109, 0.263242, 8.231229], [3.87358, 3.242002, 7.232928], [2.286817, 1.267925, 6.227613], [2.385266, 4.251542, 5.308731], [3.120474, 8.216865, 14.528849], [4.793018, 6.220372, 15.452789], [4.788764, 9.230147, 16.459099], [3.21337, 7.22106, 17.456828], [1.641093, 5.24245, 18.438523], [4.788405, 8.21475, 0.986635], [3.222657, 6.249308, 1.995036], [3.142058, 9.225453, 2.911603], [5.126343, 7.210898, 4.1053], [3.543655, 5.267535, 13.335598], [3.964852, 8.220064, 12.13891], [2.291793, 6.223498, 11.221373], [5.450611, 9.232382, 10.212092], [3.871948, 7.226668, 9.207599], [2.295197, 5.248463, 8.235687], [5.452595, 8.224636, 7.226103], [3.867094, 6.251776, 6.219588], [3.960285, 9.24407, 5.307229], [4.698442, 3.233367, 14.533934], [6.371248, 1.238269, 15.456522], [6.362763, 4.248634, 16.458901], [4.791382, 2.237619, 17.469891], [3.221287, 0.261366, 18.442553], [6.361254, 3.235886, 0.99593], [4.822597, 1.240225, 2.022224], [4.696889, 4.25131, 2.916863], [6.684466, 2.199537, 4.102564], [5.119494, 0.287031, 13.336323], [5.542498, 3.236183, 12.142076], [3.867287, 1.240109, 11.218614], [7.026276, 4.251268, 10.213284], [5.447233, 2.244411, 9.21408], [3.869619, 0.265091, 8.23475], [7.023988, 3.240281, 7.233425], [5.436586, 1.271219, 6.237377], [5.538544, 4.250463, 5.305311], [6.27132, 8.217689, 14.530571], [7.944234, 6.220619, 15.453024], [7.940283, 9.229873, 16.460981], [6.364997, 7.225631, 17.462452], [4.791797, 5.242172, 18.437219], [7.937999, 8.221861, 0.998898], [6.369875, 6.252027, 1.999764], [6.305264, 9.215885, 2.880008], [8.278335, 7.180487, 4.12511], [6.695538, 5.269411, 13.333407], [7.115722, 8.219659, 12.13943], [5.44313, 6.223006, 11.218589], [8.601161, 9.231829, 10.210867], [7.022467, 7.226864, 9.207688], [5.446789, 5.248645, 8.233115], [8.59802, 8.224408, 7.223968], [7.014267, 6.251, 6.223803], [7.096111, 9.243673, 5.266954], [7.847888, 3.235031, 14.532126], [0.068949, 1.238914, 15.453781], [0.060606, 4.246852, 16.456877], [7.942641, 2.241151, 17.463224], [6.369285, 0.263203, 18.439612], [0.061814, 3.239316, 0.99391], [7.958201, 1.266333, 1.999709], [7.848232, 4.248335, 2.919581], [0.387077, 2.215471, 4.108321], [8.268573, 0.289749, 13.337754], [8.692665, 3.236098, 12.141146], [7.018637, 1.240219, 11.216028], [0.724263, 4.25089, 10.214199], [8.598022, 2.242613, 9.209453], [7.022858, 0.262602, 8.227237], [0.722837, 3.239221, 7.234434], [8.583688, 1.261375, 6.220972], [8.686159, 4.245096, 5.306997], [-0.032935, 8.219261, 14.526831], [1.641942, 6.220508, 15.45567], [1.637529, 9.230692, 16.457046], [0.066692, 7.223286, 17.454906], [7.94246, 5.246936, 18.438801], [1.635813, 8.220309, 0.992433], [0.067864, 6.248712, 1.992336], [-0.029548, 9.227838, 2.917098], [1.969505, 7.197148, 4.110579], [0.392767, 5.270218, 13.335082], [0.812721, 8.219609, 12.137567], [8.59425, 6.223446, 11.218059], [2.29846, 9.232229, 10.212053], [0.719533, 7.225713, 9.207953], [8.597543, 5.246709, 8.233697], [2.298379, 8.221743, 7.230581], [0.714123, 6.247935, 6.224046], [0.812714, 9.237749, 5.301967]]}}, {"cell": "Σ5(310) tilt boundary with one Tc", "site": "in place of one Mo, 0.0 Å from site 3, 13 neighbours at 2.62–3.16 Å and the next at 4.02", "energy_from_the_grain_eV": -0.212, "k_mesh": [4, 3, 2], "energy_eV": -536920.7622930991, "stress_GPa": [[3.6282, -0.0319, -0.0196], [-0.0319, 2.1877, 0.1197], [-0.0196, 0.1197, 0.5585]], "total_site_moment_bohr_magnetons": 0.0, "start_made_by": "relaxation in the learned potential PET-OMat", "start_angstrom": {"symbols": ["Mo", "Mo", "Mo", "Mo", "Mo", "Mo", "Mo", "Mo", "Mo", "Mo", "Mo", "Mo", "Mo", "Mo", "Mo", "Mo", "Mo", "Mo", "Mo", "Mo", "Mo", "Mo", "Mo", "Mo", "Mo", "Mo", "Mo", "Mo", "Mo", "Mo", "Mo", "Mo", "Mo", "Mo", "Mo", "Mo", "Mo", "Mo", "Mo", "Mo", "Mo", "Mo", "Tc", "Mo", "Mo", "Mo", "Mo", "Mo", "Mo", "Mo", "Mo", "Mo", "Mo", "Mo", "Mo", "Mo", "Mo", "Mo", "Mo", "Mo", "Mo", "Mo", "Mo", "Mo", "Mo", "Mo", "Mo", "Mo", "Mo", "Mo", "Mo", "Mo", "Mo", "Mo", "Mo", "Mo", "Mo", "Mo", "Mo", "Mo", "Mo", "Mo", "Mo", "Mo", "Mo", "Mo", "Mo", "Mo", "Mo", "Mo", "Mo", "Mo", "Mo", "Mo", "Mo", "Mo", "Mo", "Mo", "Mo", "Mo", "Mo", "Mo", "Mo", "Mo", "Mo", "Mo", "Mo", "Mo"], "cell": [[9.4533, 0.0, 0.0], [0.0, 9.964653, 0.0], [0.0, 0.0, 18.447028]], "positions": [[1.547559, 3.237149, 14.531869], [3.214712, 1.24199, 15.45429], [3.21235, 4.255556, 16.45942], [1.639828, 2.247041, 17.45968], [0.067054, 0.266827, 18.437057], [3.204149, 3.253107, 0.984882], [1.646505, 1.273197, 1.992428], [1.54715, 4.252506, 2.911101], [3.563026, 2.183602, 4.101115], [1.969544, 0.285294, 13.335106], [2.390474, 3.231857, 12.138995], [0.719735, 1.236606, 11.219506], [3.877041, 4.243774, 10.211287], [2.298073, 2.23657, 9.209135], [0.722479, 0.256866, 8.23547], [3.877318, 3.229886, 7.228133], [2.29685, 1.258215, 6.222491], [2.398035, 4.241112, 5.299558], [3.124065, 8.220474, 14.533858], [4.790945, 6.225322, 15.452107], [4.787277, 9.23784, 16.461221], [3.214346, 7.232898, 17.464448], [1.637994, 5.254156, 18.435159], [4.782844, 8.234263, 0.993621], [3.220959, 6.254951, 2.003535], [3.118413, 9.251479, 2.921681], [5.121905, 7.203295, 4.109929], [3.544653, 5.267079, 13.33642], [3.966487, 8.213577, 12.140127], [2.295621, 6.218185, 11.219227], [5.45223, 9.226885, 10.213637], [3.873655, 7.218293, 9.211694], [2.299259, 5.237055, 8.233105], [5.452313, 8.212316, 7.235447], [3.874184, 6.238455, 6.226462], [3.957072, 9.219923, 5.316127], [4.698536, 3.237207, 14.53395], [6.365407, 1.24274, 15.451645], [6.363035, 4.254268, 16.461131], [4.790397, 2.247279, 17.463213], [3.217617, 0.270157, 18.438165], [6.359659, 3.24276, 0.98973], [4.785433, 1.281379, 1.967244], [4.696829, 4.237091, 2.907565], [6.695627, 2.214552, 4.120138], [5.120115, 0.285454, 13.336438], [5.541249, 3.231754, 12.139766], [3.870766, 1.236421, 11.219811], [7.028042, 4.244277, 10.212069], [5.449285, 2.236521, 9.209267], [3.873851, 0.256396, 8.236078], [7.028586, 3.2316, 7.230701], [5.445441, 1.255945, 6.222488], [5.543235, 4.246317, 5.302139], [6.274334, 8.220138, 14.533678], [7.942191, 6.225221, 15.450197], [7.93884, 9.235184, 16.458648], [6.364938, 7.230605, 17.463556], [4.79063, 5.251555, 18.438057], [7.932069, 8.230043, 0.99697], [6.367794, 6.257227, 2.002684], [6.243636, 9.267331, 2.917723], [8.270558, 7.199987, 4.110999], [6.695087, 5.267564, 13.33665], [7.117463, 8.213947, 12.140095], [5.446618, 6.218281, 11.219243], [8.603249, 9.227268, 10.212685], [7.025104, 7.218773, 9.211209], [5.450268, 5.237309, 8.234191], [8.60184, 8.213642, 7.232733], [7.024863, 6.241048, 6.225837], [7.111679, 9.225887, 5.301927], [7.848736, 3.237605, 14.532062], [0.06368, 1.242808, 15.451403], [0.060812, 4.254853, 16.459085], [7.939834, 2.247595, 17.460205], [6.373126, 0.26433, 18.427687], [0.056656, 3.242801, 0.989674], [7.93315, 1.272311, 1.991325], [7.844881, 4.251828, 2.911977], [0.395872, 2.216921, 4.110122], [8.27149, 0.285332, 13.335354], [8.692387, 3.231623, 12.138834], [7.021832, 1.236485, 11.219303], [0.725834, 4.244149, 10.21144], [8.600477, 2.236911, 9.208957], [7.025115, 0.256326, 8.234208], [0.727097, 3.231214, 7.229178], [8.596714, 1.258174, 6.222355], [8.695227, 4.249239, 5.305581], [-0.026411, 8.220212, 14.534934], [1.640164, 6.224745, 15.449489], [1.634131, 9.234505, 16.456871], [0.062618, 7.229221, 17.462845], [7.9423, 5.254295, 18.435308], [1.633675, 8.229162, 0.994774], [0.066502, 6.254176, 1.998641], [-0.038347, 9.244314, 2.917778], [1.970105, 7.203971, 4.110388], [0.393157, 5.267248, 13.33623], [0.815465, 8.213955, 12.140003], [8.597651, 6.218594, 11.219119], [2.300981, 9.226937, 10.213124], [0.722322, 7.218572, 9.210942], [8.601521, 5.238259, 8.23408], [2.298852, 8.211385, 7.235579], [0.724432, 6.239625, 6.224943], [0.811361, 9.228406, 5.310368]]}, "relaxed_by_dft_angstrom": {"symbols": ["Mo", "Mo", "Mo", "Mo", "Mo", "Mo", "Mo", "Mo", "Mo", "Mo", "Mo", "Mo", "Mo", "Mo", "Mo", "Mo", "Mo", "Mo", "Mo", "Mo", "Mo", "Mo", "Mo", "Mo", "Mo", "Mo", "Mo", "Mo", "Mo", "Mo", "Mo", "Mo", "Mo", "Mo", "Mo", "Mo", "Mo", "Mo", "Mo", "Mo", "Mo", "Mo", "Tc", "Mo", "Mo", "Mo", "Mo", "Mo", "Mo", "Mo", "Mo", "Mo", "Mo", "Mo", "Mo", "Mo", "Mo", "Mo", "Mo", "Mo", "Mo", "Mo", "Mo", "Mo", "Mo", "Mo", "Mo", "Mo", "Mo", "Mo", "Mo", "Mo", "Mo", "Mo", "Mo", "Mo", "Mo", "Mo", "Mo", "Mo", "Mo", "Mo", "Mo", "Mo", "Mo", "Mo", "Mo", "Mo", "Mo", "Mo", "Mo", "Mo", "Mo", "Mo", "Mo", "Mo", "Mo", "Mo", "Mo", "Mo", "Mo", "Mo", "Mo", "Mo", "Mo", "Mo", "Mo", "Mo"], "cell": [[9.4533, 0.0, 0.0], [0.0, 9.964653, 0.0], [0.0, 0.0, 18.447028]], "positions": [[1.54436, 3.23926, 14.529636], [3.215, 1.2437, 15.455792], [3.208861, 4.256721, 16.457654], [1.636928, 2.249968, 17.458951], [0.065482, 0.26878, 18.437152], [3.202085, 3.255327, 0.985219], [1.651165, 1.273443, 1.991273], [1.547368, 4.249846, 2.914096], [3.573394, 2.167613, 4.101585], [1.96916, 0.288741, 13.333892], [2.393063, 3.23354, 12.140472], [0.718791, 1.236173, 11.21832], [3.879398, 4.243794, 10.211544], [2.30008, 2.236347, 9.209915], [0.724566, 0.256179, 8.235567], [3.879746, 3.229895, 7.227357], [2.295978, 1.256204, 6.224493], [2.399899, 4.233348, 5.294758], [3.122243, 8.222319, 14.532611], [4.792936, 6.227097, 15.452237], [4.784609, 9.238714, 16.459566], [3.209896, 7.234137, 17.463973], [1.635779, 5.255475, 18.436858], [4.781677, 8.2381, 0.994919], [3.222091, 6.254188, 2.001845], [3.11636, 9.246042, 2.927505], [5.119707, 7.205245, 4.106034], [3.542824, 5.270629, 13.335982], [3.969054, 8.214534, 12.142165], [2.294375, 6.216961, 11.217653], [5.454332, 9.226834, 10.21535], [3.875822, 7.217695, 9.212524], [2.301234, 5.23743, 8.230481], [5.453837, 8.211945, 7.236492], [3.871231, 6.23728, 6.225335], [3.958209, 9.218443, 5.319365], [4.695551, 3.23866, 14.532606], [6.365737, 1.244673, 15.452937], [6.359688, 4.254441, 16.45948], [4.788162, 2.249939, 17.461076], [3.215745, 0.27266, 18.440693], [6.358238, 3.242313, 0.991631], [4.794147, 1.286531, 1.95379], [4.693504, 4.230555, 2.909407], [6.694767, 2.206443, 4.117059], [5.119287, 0.287617, 13.334999], [5.543829, 3.234109, 12.141336], [3.869787, 1.23621, 11.219162], [7.030201, 4.243812, 10.213162], [5.4516, 2.237187, 9.210995], [3.875691, 0.255806, 8.237246], [7.031369, 3.232509, 7.231612], [5.445281, 1.255809, 6.229103], [5.543998, 4.24436, 5.301826], [6.273351, 8.222647, 14.532108], [7.944086, 6.227305, 15.45058], [7.935925, 9.236905, 16.457588], [6.360419, 7.231759, 17.463], [4.787485, 5.255607, 18.439201], [7.929912, 8.23164, 0.998209], [6.36878, 6.256349, 2.001784], [6.240072, 9.267084, 2.926229], [8.271941, 7.19656, 4.113538], [6.69311, 5.270726, 13.335779], [7.120042, 8.214179, 12.141489], [5.445719, 6.217219, 11.217139], [8.605452, 9.226841, 10.214053], [7.027222, 7.218578, 9.211494], [5.452007, 5.237372, 8.232582], [8.60475, 8.213449, 7.233137], [7.021728, 6.240271, 6.226016], [7.107972, 9.223577, 5.302375], [7.845693, 3.239941, 14.530297], [0.064576, 1.244536, 15.450878], [0.057531, 4.256104, 16.45708], [7.937235, 2.249394, 17.45969], [6.371179, 0.264734, 18.428141], [0.05363, 3.243135, 0.989024], [7.938163, 1.271887, 1.988999], [7.844009, 4.248138, 2.914597], [0.399159, 2.212901, 4.109336], [8.270699, 0.28597, 13.333067], [8.695588, 3.233559, 12.140646], [7.020927, 1.236069, 11.21873], [0.728114, 4.243484, 10.211828], [8.603322, 2.236937, 9.209771], [7.028095, 0.256597, 8.235036], [0.730439, 3.2307, 7.227794], [8.596162, 1.257617, 6.223606], [8.69747, 4.244697, 5.302876], [-0.02813, 8.222429, 14.5349], [1.641855, 6.225898, 15.451035], [1.63131, 9.235824, 16.455283], [0.05904, 7.230772, 17.462819], [7.940384, 5.256398, 18.436332], [1.633227, 8.230023, 0.995563], [0.067433, 6.252981, 1.997697], [-0.038324, 9.239874, 2.919684], [1.967108, 7.201776, 4.112184], [0.391663, 5.272094, 13.335886], [0.818438, 8.215296, 12.142831], [8.596579, 6.217158, 11.216569], [2.302528, 9.226481, 10.214496], [0.725108, 7.217857, 9.211283], [8.604236, 5.238214, 8.231546], [2.301003, 8.21079, 7.234717], [0.721211, 6.238148, 6.224911], [0.809019, 9.226748, 5.309984]]}}, {"cell": "Σ5(310) tilt boundary with one Tc", "site": "in place of one Mo, 0.0 Å from site 1, 14 neighbours at 2.61–3.31 Å and the next at 4.17", "energy_from_the_grain_eV": -0.171, "k_mesh": [4, 3, 2], "energy_eV": -536920.7204592589, "stress_GPa": [[3.5494, -0.0, 0.0131], [-0.0, 2.1544, -0.0], [0.0131, -0.0, 0.661]], "total_site_moment_bohr_magnetons": 0.0, "start_made_by": "relaxation in the learned potential PET-OMat", "start_angstrom": {"symbols": ["Mo", "Mo", "Mo", "Mo", "Mo", "Mo", "Mo", "Mo", "Mo", "Mo", "Mo", "Mo", "Mo", "Mo", "Mo", "Mo", "Mo", "Mo", "Mo", "Mo", "Mo", "Mo", "Mo", "Mo", "Mo", "Mo", "Mo", "Mo", "Mo", "Mo", "Mo", "Mo", "Mo", "Mo", "Mo", "Mo", "Mo", "Mo", "Mo", "Mo", "Mo", "Mo", "Mo", "Mo", "Tc", "Mo", "Mo", "Mo", "Mo", "Mo", "Mo", "Mo", "Mo", "Mo", "Mo", "Mo", "Mo", "Mo", "Mo", "Mo", "Mo", "Mo", "Mo", "Mo", "Mo", "Mo", "Mo", "Mo", "Mo", "Mo", "Mo", "Mo", "Mo", "Mo", "Mo", "Mo", "Mo", "Mo", "Mo", "Mo", "Mo", "Mo", "Mo", "Mo", "Mo", "Mo", "Mo", "Mo", "Mo", "Mo", "Mo", "Mo", "Mo", "Mo", "Mo", "Mo", "Mo", "Mo", "Mo", "Mo", "Mo", "Mo", "Mo", "Mo", "Mo", "Mo", "Mo", "Mo"], "cell": [[9.4533, 0.0, 0.0], [0.0, 9.964653, 0.0], [0.0, 0.0, 18.447028]], "positions": [[1.546869, 3.233892, 14.531982], [3.216719, 1.238819, 15.450328], [3.212201, 4.248258, 16.458862], [1.638897, 2.241581, 17.46128], [0.066369, 0.260973, 18.434377], [3.211037, 3.23618, 0.99209], [1.641428, 1.266293, 1.998779], [1.548086, 4.252711, 2.914851], [3.552897, 2.223705, 4.11663], [1.968191, 0.284072, 13.334997], [2.389514, 3.233892, 12.138013], [0.719663, 1.238819, 11.219666], [3.875689, 4.247918, 10.209921], [2.297487, 2.241581, 9.208715], [0.721149, 0.260935, 8.236132], [3.880423, 3.236643, 7.226948], [2.294954, 1.266293, 6.224187], [2.388297, 4.252711, 5.308116], [3.122635, 8.216006, 14.530921], [4.792293, 6.221002, 15.451104], [4.787964, 9.231299, 16.459153], [3.21506, 7.224065, 17.459352], [1.638764, 5.243691, 18.436508], [4.78785, 8.222472, 0.992409], [3.217533, 6.249573, 1.997232], [3.123432, 9.238676, 2.914566], [5.11984, 7.20097, 4.11194], [3.544104, 5.26621, 13.335009], [3.965495, 8.215985, 12.138443], [2.295632, 6.221, 11.218709], [5.45083, 9.231472, 10.210132], [3.872516, 7.223176, 9.209285], [2.29762, 5.243691, 8.233487], [5.451436, 8.222992, 7.230171], [3.869926, 6.247351, 6.22314], [3.96667, 9.237674, 5.309874], [4.698745, 3.233605, 14.532135], [6.36758, 1.238715, 15.452697], [6.363331, 4.248423, 16.459923], [4.790642, 2.240629, 17.463993], [3.215235, 0.260935, 18.433863], [6.362196, 3.239528, 0.991907], [4.794557, 1.270368, 2.008175], [4.696608, 4.254226, 2.914782], [6.694841, 2.200023, 4.111483], [5.119706, 0.284502, 13.335266], [5.540515, 3.233645, 12.136877], [3.87137, 1.238836, 11.219357], [7.026351, 4.248423, 10.210071], [5.447659, 2.240236, 9.203893], [3.870015, 0.260973, 8.235618], [7.027486, 3.239528, 7.231059], [5.453213, 1.268522, 6.20623], [5.553446, 4.246264, 5.299678], [6.273993, 8.21632, 14.531964], [7.942769, 6.220555, 15.452526], [7.938852, 9.231472, 16.459862], [6.366274, 7.224487, 17.461537], [4.790701, 5.244427, 18.436516], [7.938246, 8.222992, 0.992795], [6.371595, 6.246742, 2.000492], [6.270956, 9.238704, 2.917458], [8.269843, 7.20097, 4.111027], [6.694841, 5.266264, 13.334997], [7.11569, 8.21632, 12.138031], [5.446914, 6.220555, 11.217468], [8.601717, 9.231299, 10.210841], [7.02341, 7.224487, 9.208458], [5.448319, 5.243429, 8.229492], [8.601832, 8.222472, 7.230557], [7.018087, 6.246742, 6.222474], [7.118728, 9.238704, 5.305509], [7.849169, 3.233645, 14.533118], [0.065013, 1.238836, 15.450637], [0.060693, 4.247918, 16.460073], [7.942025, 2.240236, 17.466102], [6.368485, 0.263234, 18.440673], [0.055959, 3.236643, 0.996018], [7.93647, 1.268522, 2.016736], [7.836238, 4.246264, 2.923289], [0.383485, 2.223705, 4.106337], [8.269977, 0.284502, 13.334729], [8.690939, 3.233605, 12.13786], [7.022102, 1.238715, 11.217297], [0.72418, 4.248258, 10.211131], [8.599042, 2.240629, 9.206002], [7.021198, 0.263234, 8.229322], [0.725344, 3.23618, 7.230876], [8.595125, 1.270368, 6.214791], [8.693076, 4.254226, 5.308185], [-0.029111, 8.215985, 14.531552], [1.640751, 6.221, 15.451285], [1.63617, 9.231572, 16.459724], [0.063868, 7.223176, 17.46071], [7.941365, 5.243429, 18.440503], [1.63628, 8.218961, 0.990649], [0.066457, 6.247351, 1.999826], [-0.030286, 9.237674, 2.913093], [1.968191, 7.203544, 4.111483], [0.392279, 5.26621, 13.334986], [0.813749, 8.216006, 12.139074], [8.597389, 6.221002, 11.21889], [2.300211, 9.231572, 10.21027], [0.721324, 7.224065, 9.210643], [8.598983, 5.244427, 8.233479], [2.300101, 8.218961, 7.232317], [0.71885, 6.249573, 6.225734], [0.812952, 9.238676, 5.308401]]}, "relaxed_by_dft_angstrom": {"symbols": ["Mo", "Mo", "Mo", "Mo", "Mo", "Mo", "Mo", "Mo", "Mo", "Mo", "Mo", "Mo", "Mo", "Mo", "Mo", "Mo", "Mo", "Mo", "Mo", "Mo", "Mo", "Mo", "Mo", "Mo", "Mo", "Mo", "Mo", "Mo", "Mo", "Mo", "Mo", "Mo", "Mo", "Mo", "Mo", "Mo", "Mo", "Mo", "Mo", "Mo", "Mo", "Mo", "Mo", "Mo", "Tc", "Mo", "Mo", "Mo", "Mo", "Mo", "Mo", "Mo", "Mo", "Mo", "Mo", "Mo", "Mo", "Mo", "Mo", "Mo", "Mo", "Mo", "Mo", "Mo", "Mo", "Mo", "Mo", "Mo", "Mo", "Mo", "Mo", "Mo", "Mo", "Mo", "Mo", "Mo", "Mo", "Mo", "Mo", "Mo", "Mo", "Mo", "Mo", "Mo", "Mo", "Mo", "Mo", "Mo", "Mo", "Mo", "Mo", "Mo", "Mo", "Mo", "Mo", "Mo", "Mo", "Mo", "Mo", "Mo", "Mo", "Mo", "Mo", "Mo", "Mo", "Mo", "Mo", "Mo"], "cell": [[9.4533, 0.0, 0.0], [0.0, 9.964653, 0.0], [0.0, 0.0, 18.447028]], "positions": [[1.544258, 3.235518, 14.531175], [3.217768, 1.239306, 15.450733], [3.210284, 4.248623, 16.45743], [1.637117, 2.241698, 17.462179], [0.065232, 0.260866, 18.434711], [3.20931, 3.23648, 0.992161], [1.645097, 1.265116, 1.999889], [1.547729, 4.248454, 2.917418], [3.555228, 2.219047, 4.118642], [1.968191, 0.286195, 13.334997], [2.392125, 3.235518, 12.138819], [0.718615, 1.239306, 11.219262], [3.877822, 4.248486, 10.211697], [2.299266, 2.241698, 9.207815], [0.722375, 0.261626, 8.235187], [3.881621, 3.236423, 7.227165], [2.291285, 1.265116, 6.223077], [2.388654, 4.248454, 5.305548], [3.120884, 8.217474, 14.530124], [4.793933, 6.22165, 15.452114], [4.785979, 9.231565, 16.457573], [3.213403, 7.225085, 17.45934], [1.637709, 5.245252, 18.436777], [4.786718, 8.22412, 0.993126], [3.219733, 6.248623, 1.996193], [3.12466, 9.23546, 2.917184], [5.120704, 7.198055, 4.114493], [3.544132, 5.268246, 13.334697], [3.967048, 8.218001, 12.139767], [2.294204, 6.221425, 11.217091], [5.452535, 9.231774, 10.212404], [3.873952, 7.223821, 9.209135], [2.298673, 5.245252, 8.233218], [5.452515, 8.22317, 7.231084], [3.86854, 6.24613, 6.22421], [3.966835, 9.233441, 5.308439], [4.695733, 3.236018, 14.531202], [6.368851, 1.239475, 15.452918], [6.361481, 4.248822, 16.460076], [4.787742, 2.241903, 17.462279], [3.214008, 0.261626, 18.434808], [6.360518, 3.240226, 0.994527], [4.797302, 1.272824, 2.002813], [4.692107, 4.255004, 2.917826], [6.694841, 2.184417, 4.111483], [5.119868, 0.287844, 13.335311], [5.54355, 3.23565, 12.139587], [3.870269, 1.239642, 11.217871], [7.028202, 4.248822, 10.209919], [5.449822, 2.241742, 9.206897], [3.871151, 0.260866, 8.235284], [7.029165, 3.240226, 7.228439], [5.450494, 1.267923, 6.214623], [5.554579, 4.236956, 5.29523], [6.271805, 8.218208, 14.530192], [7.944341, 6.221214, 15.454723], [7.937148, 9.231774, 16.457591], [6.364436, 7.225479, 17.461226], [4.789036, 5.24572, 18.437286], [7.937168, 8.22317, 0.991883], [6.375121, 6.245562, 1.99975], [6.272212, 9.238588, 2.921127], [8.268979, 7.198055, 4.108474], [6.694841, 5.269699, 13.334997], [7.117878, 8.218208, 12.139803], [5.445341, 6.221214, 11.215271], [8.603704, 9.231565, 10.212421], [7.025247, 7.225479, 9.208768], [5.449508, 5.244325, 8.22706], [8.602965, 8.22412, 7.22984], [7.014562, 6.245562, 6.223216], [7.117471, 9.238588, 5.301839], [7.846133, 3.23565, 14.530407], [0.066114, 1.239642, 15.452123], [0.05856, 4.248486, 16.458297], [7.939861, 2.241742, 17.463097], [6.367704, 0.265262, 18.440499], [0.054761, 3.236423, 0.995802], [7.939189, 1.267923, 2.008344], [7.835104, 4.236956, 2.927736], [0.381154, 2.219047, 4.104324], [8.269815, 0.287844, 13.334683], [8.69395, 3.236018, 12.138793], [7.020832, 1.239475, 11.217076], [0.726098, 4.248623, 10.212564], [8.601941, 2.241903, 9.207716], [7.021979, 0.265262, 8.229495], [0.727072, 3.23648, 7.230806], [8.592381, 1.272824, 6.220153], [8.697576, 4.255004, 5.305141], [-0.030665, 8.218001, 14.530227], [1.642179, 6.221425, 15.452904], [1.634587, 9.231115, 16.457784], [0.062431, 7.223821, 17.46086], [7.940175, 5.244325, 18.442935], [1.635338, 8.219976, 0.990924], [0.067843, 6.24613, 1.998756], [-0.030452, 9.233441, 2.914527], [1.968191, 7.19967, 4.111483], [0.392251, 5.268246, 13.335298], [0.815499, 8.217474, 12.139871], [8.59575, 6.22165, 11.217881], [2.301795, 9.231115, 10.212211], [0.72298, 7.225085, 9.210655], [8.600647, 5.24572, 8.232709], [2.301045, 8.219976, 7.232043], [0.71665, 6.248623, 6.226774], [0.811723, 9.23546, 5.305782]]}}, {"cell": "clean Σ5(210) tilt boundary", "k_mesh": [4, 5, 2], "energy_eV": -417259.3642981963, "stress_GPa": [[2.1112, -0.0, -0.0], [-0.0, 2.8849, 0.6803], [-0.0, 0.6803, 0.0646]], "total_site_moment_bohr_magnetons": 0.0, "start_made_by": "relaxation in the learned potential PET-OMat", "start_angstrom": {"symbols": ["Mo", "Mo", "Mo", "Mo", "Mo", "Mo", "Mo", "Mo", "Mo", "Mo", "Mo", "Mo", "Mo", "Mo", "Mo", "Mo", "Mo", "Mo", "Mo", "Mo", "Mo", "Mo", "Mo", "Mo", "Mo", "Mo", "Mo", "Mo", "Mo", "Mo", "Mo", "Mo", "Mo", "Mo", "Mo", "Mo", "Mo", "Mo", "Mo", "Mo", "Mo", "Mo", "Mo", "Mo", "Mo", "Mo", "Mo", "Mo", "Mo", "Mo", "Mo", "Mo", "Mo", "Mo", "Mo", "Mo", "Mo", "Mo", "Mo", "Mo", "Mo", "Mo", "Mo", "Mo", "Mo", "Mo", "Mo", "Mo", "Mo", "Mo", "Mo", "Mo", "Mo", "Mo", "Mo", "Mo", "Mo", "Mo", "Mo", "Mo", "Mo", "Mo", "Mo", "Mo"], "cell": [[9.4533, 0.0, 0.0], [0.0, 7.046074, -0.0], [0.0, -3.053299, 20.233088]], "positions": [[2.997783, 3.640136, 15.778866], [1.420515, 1.489416, 16.31053], [2.972782, -0.55738, 17.06934], [1.408091, 4.330616, 17.81642], [2.986838, 2.212335, 18.487894], [1.411616, 0.116367, 19.184777], [2.984653, -1.9943, 19.892651], [1.409103, 5.977842, 0.371061], [2.987166, 3.867176, 1.078935], [1.411288, 1.771207, 1.775817], [2.983641, -0.347074, 2.447291], [1.397232, 4.540922, 3.194372], [2.996065, 2.494126, 3.953182], [1.422233, 0.343406, 4.484846], [1.345103, -1.209489, 15.034734], [1.476311, 3.193314, 13.77445], [9.368434, 0.974636, 13.608447], [1.586668, -1.137845, 12.573951], [9.403434, 3.758377, 11.776877], [1.529087, 1.619054, 11.233586], [9.423526, -0.430827, 10.546249], [1.545776, 4.414369, 9.717463], [9.406837, 2.364488, 9.030125], [1.525684, 0.225165, 8.486834], [0.011118, 5.121387, 7.689761], [1.490684, 3.008906, 6.655264], [9.354061, 0.790228, 6.489261], [2.920653, 5.193031, 5.228978], [6.148883, 3.640136, 15.778866], [4.571615, 1.489416, 16.31053], [6.123882, -0.55738, 17.06934], [4.559191, 4.330616, 17.81642], [6.137938, 2.212335, 18.487894], [4.562716, 0.116367, 19.184777], [6.135753, -1.9943, 19.892651], [4.560203, 5.977842, 0.371061], [6.138266, 3.867176, 1.078935], [4.562388, 1.771207, 1.775817], [6.134741, -0.347074, 2.447291], [4.548332, 4.540922, 3.194372], [6.147165, 2.494126, 3.953182], [4.573333, 0.343406, 4.484846], [4.496203, -1.209489, 15.034734], [4.627411, 3.193314, 13.77445], [3.066234, 0.974636, 13.608447], [4.737768, -1.137845, 12.573951], [3.101234, 3.758377, 11.776877], [4.680187, 1.619054, 11.233586], [3.121326, -0.430827, 10.546249], [4.696876, 4.414369, 9.717463], [3.104637, 2.364488, 9.030125], [4.676784, 0.225165, 8.486834], [3.162218, 5.121387, 7.689761], [4.641784, 3.008906, 6.655264], [3.051861, 0.790228, 6.489261], [6.071753, 5.193031, 5.228978], [9.299983, 3.640136, 15.778866], [7.722715, 1.489416, 16.31053], [9.274982, -0.55738, 17.06934], [7.710291, 4.330616, 17.81642], [9.289038, 2.212335, 18.487894], [7.713816, 0.116367, 19.184777], [9.286853, -1.9943, 19.892651], [7.711303, 5.977842, 0.371061], [9.289366, 3.867176, 1.078935], [7.713488, 1.771207, 1.775817], [9.285841, -0.347074, 2.447291], [7.699432, 4.540922, 3.194372], [9.298265, 2.494126, 3.953182], [7.724433, 0.343406, 4.484846], [7.647303, -1.209489, 15.034734], [7.778511, 3.193314, 13.77445], [6.217334, 0.974636, 13.608447], [7.888868, -1.137845, 12.573951], [6.252334, 3.758377, 11.776877], [7.831287, 1.619054, 11.233586], [6.272426, -0.430827, 10.546249], [7.847976, 4.414369, 9.717463], [6.255737, 2.364488, 9.030125], [7.827884, 0.225165, 8.486834], [6.313318, 5.121387, 7.689761], [7.792884, 3.008906, 6.655264], [6.202961, 0.790228, 6.489261], [9.222853, 5.193031, 5.228978]]}, "relaxed_by_dft_angstrom": {"symbols": ["Mo", "Mo", "Mo", "Mo", "Mo", "Mo", "Mo", "Mo", "Mo", "Mo", "Mo", "Mo", "Mo", "Mo", "Mo", "Mo", "Mo", "Mo", "Mo", "Mo", "Mo", "Mo", "Mo", "Mo", "Mo", "Mo", "Mo", "Mo", "Mo", "Mo", "Mo", "Mo", "Mo", "Mo", "Mo", "Mo", "Mo", "Mo", "Mo", "Mo", "Mo", "Mo", "Mo", "Mo", "Mo", "Mo", "Mo", "Mo", "Mo", "Mo", "Mo", "Mo", "Mo", "Mo", "Mo", "Mo", "Mo", "Mo", "Mo", "Mo", "Mo", "Mo", "Mo", "Mo", "Mo", "Mo", "Mo", "Mo", "Mo", "Mo", "Mo", "Mo", "Mo", "Mo", "Mo", "Mo", "Mo", "Mo", "Mo", "Mo", "Mo", "Mo", "Mo", "Mo"], "cell": [[9.4533, 0.0, 0.0], [0.0, 7.046074, 0.0], [0.0, -3.053299, 20.233088]], "positions": [[2.954539, 3.603822, 15.80185], [1.395892, 1.450351, 16.31299], [2.915157, -0.58458, 17.067866], [1.364966, 4.325785, 17.814678], [2.950247, 2.198098, 18.488725], [1.375812, 0.106427, 19.184645], [2.944017, -1.994581, 19.902513], [1.368467, 5.978123, 0.361198], [2.951362, 3.877115, 1.079066], [1.374697, 1.785444, 1.774987], [2.940516, -0.342243, 2.449033], [1.339607, 4.568123, 3.195846], [2.971442, 2.533191, 3.950722], [1.378989, 0.37972, 4.461862], [1.226199, -1.214053, 15.004457], [1.498674, 3.257589, 13.785637], [9.393061, 1.011698, 13.588055], [1.709827, -1.13447, 12.574357], [9.481789, 3.753177, 11.771745], [1.596245, 1.622353, 11.228971], [9.508416, -0.436899, 10.548384], [1.630666, 4.420441, 9.715327], [9.473995, 2.361189, 9.034741], [1.604039, 0.230365, 8.491966], [0.134277, 5.118012, 7.689355], [1.515311, 2.971844, 6.675657], [9.376424, 0.725953, 6.478075], [2.801749, 5.197595, 5.259254], [6.105639, 3.603822, 15.80185], [4.546992, 1.450351, 16.31299], [6.066257, -0.58458, 17.067866], [4.516066, 4.325785, 17.814678], [6.101347, 2.198098, 18.488725], [4.526912, 0.106427, 19.184645], [6.095117, -1.994581, 19.902513], [4.519567, 5.978123, 0.361198], [6.102462, 3.877115, 1.079066], [4.525797, 1.785444, 1.774987], [6.091616, -0.342243, 2.449033], [4.490707, 4.568123, 3.195846], [6.122542, 2.533191, 3.950722], [4.530089, 0.37972, 4.461862], [4.377299, -1.214053, 15.004457], [4.649774, 3.257589, 13.785637], [3.090861, 1.011698, 13.588055], [4.860927, -1.13447, 12.574357], [3.179589, 3.753177, 11.771745], [4.747345, 1.622353, 11.228971], [3.206216, -0.436899, 10.548384], [4.781766, 4.420441, 9.715327], [3.171795, 2.361189, 9.034741], [4.755139, 0.230365, 8.491966], [3.285377, 5.118012, 7.689355], [4.666411, 2.971844, 6.675657], [3.074224, 0.725953, 6.478075], [5.952849, 5.197595, 5.259254], [9.256739, 3.603822, 15.80185], [7.698092, 1.450351, 16.31299], [9.217357, -0.58458, 17.067866], [7.667166, 4.325785, 17.814678], [9.252447, 2.198098, 18.488725], [7.678012, 0.106427, 19.184645], [9.246217, -1.994581, 19.902513], [7.670667, 5.978123, 0.361198], [9.253562, 3.877115, 1.079066], [7.676897, 1.785444, 1.774987], [9.242716, -0.342243, 2.449033], [7.641807, 4.568123, 3.195846], [9.273642, 2.533191, 3.950722], [7.681189, 0.37972, 4.461862], [7.528399, -1.214053, 15.004457], [7.800874, 3.257589, 13.785637], [6.241961, 1.011698, 13.588055], [8.012027, -1.13447, 12.574357], [6.330689, 3.753177, 11.771745], [7.898445, 1.622353, 11.228971], [6.357316, -0.436899, 10.548384], [7.932866, 4.420441, 9.715327], [6.322895, 2.361189, 9.034741], [7.906239, 0.230365, 8.491966], [6.436477, 5.118012, 7.689355], [7.817511, 2.971844, 6.675657], [6.225324, 0.725953, 6.478075], [9.103949, 5.197595, 5.259254]]}}, {"cell": "Σ5(210) tilt boundary with one Tc", "site": "in place of one Mo, 0.2 Å from site 1, 12 neighbours at 2.50–3.15 Å and the next at 4.15", "energy_from_the_grain_eV": -0.749, "k_mesh": [4, 5, 2], "energy_eV": -417701.95851065876, "stress_GPa": [[2.5046, 0.0392, -0.1074], [0.0392, 2.9, 0.3672], [-0.1074, 0.3672, 0.4537]], "total_site_moment_bohr_magnetons": 0.0, "start_made_by": "relaxation in the learned potential PET-OMat", "start_angstrom": {"symbols": ["Mo", "Mo", "Mo", "Mo", "Mo", "Mo", "Mo", "Mo", "Mo", "Mo", "Mo", "Mo", "Mo", "Mo", "Mo", "Mo", "Mo", "Mo", "Mo", "Mo", "Mo", "Mo", "Mo", "Mo", "Mo", "Mo", "Tc", "Mo", "Mo", "Mo", "Mo", "Mo", "Mo", "Mo", "Mo", "Mo", "Mo", "Mo", "Mo", "Mo", "Mo", "Mo", "Mo", "Mo", "Mo", "Mo", "Mo", "Mo", "Mo", "Mo", "Mo", "Mo", "Mo", "Mo", "Mo", "Mo", "Mo", "Mo", "Mo", "Mo", "Mo", "Mo", "Mo", "Mo", "Mo", "Mo", "Mo", "Mo", "Mo", "Mo", "Mo", "Mo", "Mo", "Mo", "Mo", "Mo", "Mo", "Mo", "Mo", "Mo", "Mo", "Mo", "Mo", "Mo"], "cell": [[9.4533, 0.0, 0.0], [0.0, 7.046074, 0.0], [0.0, -3.053299, 20.233088]], "positions": [[2.950269, 3.586343, 15.816871], [1.391241, 1.430205, 16.31944], [2.902966, -0.609301, 17.081539], [1.356123, 4.302794, 17.82758], [2.942068, 2.172475, 18.498565], [1.367288, 0.080983, 19.196233], [2.934504, -2.021627, 19.916834], [1.358939, 5.948328, 0.376209], [2.941505, 3.849851, 1.08747], [1.365702, 1.752284, 1.790709], [2.930658, -0.370913, 2.461308], [1.328812, 4.5395, 3.21326], [2.9566, 2.499798, 3.950551], [1.362344, 0.350631, 4.502425], [1.199202, -1.216334, 15.00475], [1.510263, 3.271612, 13.792805], [9.408282, 1.029148, 13.58103], [1.740684, -1.11083, 12.580664], [9.503872, 3.777456, 11.777903], [1.617056, 1.647749, 11.227379], [9.533934, -0.402598, 10.549679], [1.655198, 4.451439, 9.719602], [9.491634, 2.398893, 9.019685], [1.616199, 0.26677, 8.482398], [0.167165, 5.176677, 7.723863], [1.496533, 3.023341, 6.712611], [9.375089, 0.810895, 6.486137], [2.780662, 5.190334, 5.264781], [6.101843, 3.586695, 15.817327], [4.542099, 1.430724, 16.318759], [6.054454, -0.609055, 17.081068], [4.50809, 4.302915, 17.827468], [6.094066, 2.17127, 18.498735], [4.519671, 0.082409, 19.196291], [6.08523, -2.024215, 19.913421], [4.509925, 5.949581, 0.3783], [6.092803, 3.848166, 1.090765], [4.514756, 1.753969, 1.786268], [6.079352, -0.373716, 2.463491], [4.479958, 4.538503, 3.211481], [6.114194, 2.498179, 3.946058], [4.525322, 0.351859, 4.487802], [4.350822, -1.215468, 15.00479], [4.66102, 3.272931, 13.793358], [3.105251, 1.02792, 13.59661], [4.893578, -1.1123, 12.577409], [3.200922, 3.777173, 11.780664], [4.76835, 1.645649, 11.234434], [3.233715, -0.411598, 10.552063], [4.809752, 4.447205, 9.722931], [3.189289, 2.390307, 9.042475], [4.773818, 0.259611, 8.491261], [3.322288, 5.160933, 7.700093], [4.674054, 3.010695, 6.721392], [3.07169, 0.776838, 6.486692], [5.92341, 5.203546, 5.285604], [9.252672, 3.585547, 15.817708], [7.693278, 1.430636, 16.320187], [9.205087, -0.609525, 17.082143], [7.658993, 4.303159, 17.828201], [9.244185, 2.17091, 18.50022], [7.670296, 0.079629, 19.198594], [9.237595, -2.024273, 19.915355], [7.661378, 5.947906, 0.377196], [9.242562, 3.848827, 1.094621], [7.666853, 1.75011, 1.790653], [9.23316, -0.367544, 2.471307], [7.632029, 4.536177, 3.22793], [9.265641, 2.499878, 3.955024], [7.68099, 0.338965, 4.496048], [7.503279, -1.214732, 15.003926], [7.812676, 3.273209, 13.793297], [6.257, 1.028938, 13.589132], [8.044021, -1.113345, 12.578291], [6.350601, 3.775348, 11.779999], [7.920939, 1.648092, 11.227041], [6.382504, -0.407729, 10.555855], [7.960287, 4.450432, 9.725776], [6.352435, 2.391002, 9.031785], [7.933292, 0.26948, 8.4826], [6.480052, 5.161186, 7.716761], [7.81509, 3.058414, 6.264973], [6.241984, 0.785385, 6.487268], [9.097832, 5.211716, 5.27661]]}, "relaxed_by_dft_angstrom": {"symbols": ["Mo", "Mo", "Mo", "Mo", "Mo", "Mo", "Mo", "Mo", "Mo", "Mo", "Mo", "Mo", "Mo", "Mo", "Mo", "Mo", "Mo", "Mo", "Mo", "Mo", "Mo", "Mo", "Mo", "Mo", "Mo", "Mo", "Tc", "Mo", "Mo", "Mo", "Mo", "Mo", "Mo", "Mo", "Mo", "Mo", "Mo", "Mo", "Mo", "Mo", "Mo", "Mo", "Mo", "Mo", "Mo", "Mo", "Mo", "Mo", "Mo", "Mo", "Mo", "Mo", "Mo", "Mo", "Mo", "Mo", "Mo", "Mo", "Mo", "Mo", "Mo", "Mo", "Mo", "Mo", "Mo", "Mo", "Mo", "Mo", "Mo", "Mo", "Mo", "Mo", "Mo", "Mo", "Mo", "Mo", "Mo", "Mo", "Mo", "Mo", "Mo", "Mo", "Mo", "Mo"], "cell": [[9.4533, 0.0, 0.0], [0.0, 7.046074, 0.0], [0.0, -3.053299, 20.233088]], "positions": [[2.954818, 3.576073, 15.820305], [1.389879, 1.420635, 16.316584], [2.898334, -0.615743, 17.080088], [1.35249, 4.293589, 17.830194], [2.935531, 2.164001, 18.500664], [1.360233, 0.071701, 19.193487], [2.924882, -2.031333, 19.915032], [1.350798, 5.937302, 0.378467], [2.93061, 3.839769, 1.089675], [1.355058, 1.736255, 1.789678], [2.921266, -0.378811, 2.467912], [1.323096, 4.520421, 3.216277], [2.939836, 2.476609, 3.947923], [1.357603, 0.321863, 4.517093], [1.205777, -1.235827, 15.00462], [1.526721, 3.258495, 13.793563], [9.407746, 1.026506, 13.574298], [1.727311, -1.098228, 12.579667], [9.512634, 3.799007, 11.782048], [1.631411, 1.66124, 11.226483], [9.539475, -0.386698, 10.549127], [1.670065, 4.461916, 9.722295], [9.506399, 2.424597, 9.026577], [1.624506, 0.277656, 8.485111], [0.176514, 5.200445, 7.722597], [1.497168, 3.047614, 6.70152], [9.383676, 0.884595, 6.491493], [2.788259, 5.17833, 5.264206], [6.108142, 3.577325, 15.8231], [4.540542, 1.422777, 16.317865], [6.051317, -0.61402, 17.076829], [4.504112, 4.295362, 17.831101], [6.086117, 2.162467, 18.502589], [4.511748, 0.074398, 19.194969], [6.07437, -2.032567, 19.911921], [4.501633, 5.93817, 0.381329], [6.080418, 3.837102, 1.092482], [4.505195, 1.743624, 1.785165], [6.072528, -0.380142, 2.468346], [4.480524, 4.5241, 3.219347], [6.100413, 2.476429, 3.951681], [4.515713, 0.334682, 4.490132], [4.361104, -1.235741, 15.002978], [4.679759, 3.261573, 13.795197], [3.10832, 1.023969, 13.591139], [4.881062, -1.101495, 12.575182], [3.21203, 3.799408, 11.789236], [4.780459, 1.660946, 11.234558], [3.238655, -0.392625, 10.552221], [4.819788, 4.460609, 9.726497], [3.202621, 2.412581, 9.041756], [4.782174, 0.27283, 8.49513], [3.326005, 5.185117, 7.70062], [4.680603, 3.036771, 6.712086], [3.069677, 0.81593, 6.493188], [5.928353, 5.208702, 5.281409], [9.257239, 3.574429, 15.821532], [7.692369, 1.421325, 16.320888], [9.201161, -0.615327, 17.079738], [7.65546, 4.294533, 17.832326], [9.237291, 2.16193, 18.504413], [7.661583, 0.070332, 19.200463], [9.228785, -2.031762, 19.91344], [7.652259, 5.93834, 0.381429], [9.230967, 3.836356, 1.097959], [7.65411, 1.736822, 1.793012], [9.226045, -0.376853, 2.470911], [7.629452, 4.517568, 3.232052], [9.251117, 2.474936, 3.951862], [7.674621, 0.31204, 4.50428], [7.51314, -1.233419, 15.002505], [7.828368, 3.256309, 13.795161], [6.260077, 1.025668, 13.57422], [8.029249, -1.102949, 12.570729], [6.360717, 3.79767, 11.786149], [7.931954, 1.663642, 11.221073], [6.388019, -0.390256, 10.547347], [7.973135, 4.463769, 9.716177], [6.35996, 2.405455, 9.031978], [7.944696, 0.284987, 8.470845], [6.481397, 5.178294, 7.706863], [7.809531, 3.080914, 6.253172], [6.238595, 0.813576, 6.494577], [9.11445, 5.21584, 5.257653]]}}, {"cell": "Σ5(210) tilt boundary with one Tc", "site": "in place of one Mo, 0.1 Å from site 4, 12 neighbours at 2.47–3.22 Å and the next at 3.72", "energy_from_the_grain_eV": -0.585, "k_mesh": [4, 5, 2], "energy_eV": -417701.7957402177, "stress_GPa": [[2.3775, 0.0432, 0.0429], [0.0432, 2.9276, 0.2863], [0.0429, 0.2863, 0.1921]], "total_site_moment_bohr_magnetons": 0.0, "start_made_by": "relaxation in the learned potential PET-OMat", "start_angstrom": {"symbols": ["Mo", "Mo", "Mo", "Mo", "Mo", "Mo", "Mo", "Mo", "Mo", "Mo", "Mo", "Mo", "Mo", "Mo", "Mo", "Mo", "Mo", "Mo", "Mo", "Mo", "Mo", "Mo", "Mo", "Mo", "Tc", "Mo", "Mo", "Mo", "Mo", "Mo", "Mo", "Mo", "Mo", "Mo", "Mo", "Mo", "Mo", "Mo", "Mo", "Mo", "Mo", "Mo", "Mo", "Mo", "Mo", "Mo", "Mo", "Mo", "Mo", "Mo", "Mo", "Mo", "Mo", "Mo", "Mo", "Mo", "Mo", "Mo", "Mo", "Mo", "Mo", "Mo", "Mo", "Mo", "Mo", "Mo", "Mo", "Mo", "Mo", "Mo", "Mo", "Mo", "Mo", "Mo", "Mo", "Mo", "Mo", "Mo", "Mo", "Mo", "Mo", "Mo", "Mo", "Mo"], "cell": [[9.4533, 0.0, 0.0], [0.0, 7.046074, 0.0], [0.0, -3.053299, 20.233088]], "positions": [[2.989373, 3.578946, 15.820484], [1.433288, 1.424972, 16.31909], [2.975315, -0.617491, 17.08876], [1.414181, 4.291265, 17.831592], [2.995933, 2.161544, 18.501626], [1.420822, 0.069289, 19.200136], [2.992866, -2.034508, 19.917742], [1.416002, 5.933446, 0.379411], [2.994303, 3.836951, 1.092134], [1.420885, 1.736989, 1.789197], [2.988419, -0.383922, 2.461323], [1.396176, 4.522727, 3.232903], [3.008, 2.484173, 3.944019], [1.413189, 0.317512, 4.492927], [1.337251, -1.218445, 15.019851], [1.480005, 3.289555, 13.795136], [9.36039, 1.04088, 13.571468], [1.581593, -1.092694, 12.578872], [9.414082, 3.797218, 11.780707], [1.523735, 1.673351, 11.227586], [9.420615, -0.37455, 10.562502], [1.540081, 4.468829, 9.729894], [9.402858, 2.438014, 9.006244], [1.535247, 0.292184, 8.49902], [0.005618, 5.199192, 7.799305], [1.484242, 3.031015, 6.298309], [9.358094, 0.776895, 6.488519], [2.946856, 5.188189, 5.262472], [6.142223, 3.578946, 15.820484], [4.584474, 1.425335, 16.316741], [6.127518, -0.617491, 17.08876], [4.565925, 4.291391, 17.829517], [6.149021, 2.161544, 18.501626], [4.573268, 0.071034, 19.194306], [6.14397, -2.034508, 19.917742], [4.568418, 5.935387, 0.373666], [6.152232, 3.836951, 1.092134], [4.572477, 1.740174, 1.781569], [6.14343, -0.383922, 2.461323], [4.551417, 4.526565, 3.196937], [6.160947, 2.484173, 3.944019], [4.565798, 0.344711, 4.483209], [4.490074, -1.221149, 15.021557], [4.631444, 3.287015, 13.793513], [3.058024, 1.037665, 13.583392], [4.732268, -1.089874, 12.582417], [3.116327, 3.796994, 11.790073], [4.676208, 1.667411, 11.233321], [3.117876, -0.386551, 10.550752], [4.693965, 4.468087, 9.723741], [3.100699, 2.423279, 9.033996], [4.687432, 0.270378, 8.497023], [3.123964, 5.176352, 7.715795], [4.63374, 3.043021, 6.7762], [3.053504, 0.773118, 6.48952], [6.033291, 5.188189, 5.262472], [9.292448, 3.578147, 15.820543], [7.735659, 1.424972, 16.31909], [9.278067, -0.619036, 17.090779], [7.717668, 4.291265, 17.831592], [9.299127, 2.159751, 18.502534], [7.725713, 0.069289, 19.200136], [9.295068, -2.039571, 19.920631], [7.720833, 5.933446, 0.379411], [9.299918, 3.835029, 1.100452], [7.724068, 1.736989, 1.789197], [9.292575, -0.393087, 2.483748], [7.706657, 4.522727, 3.232903], [9.311124, 2.486356, 3.948891], [7.718406, 0.317512, 4.492927], [7.642896, -1.218445, 15.019851], [7.782882, 3.289555, 13.795136], [6.209455, 1.037665, 13.583392], [7.882942, -1.092694, 12.578872], [6.258536, 3.796994, 11.790073], [7.82868, 1.673351, 11.227586], [6.270053, -0.386551, 10.550752], [7.847848, 4.468829, 9.729894], [6.251717, 2.423279, 9.033996], [7.839616, 0.292184, 8.49902], [6.340572, 5.176352, 7.715795], [7.783238, 3.031015, 6.298309], [6.209383, 0.773118, 6.48952], [9.216724, 5.18024, 5.385637]]}, "relaxed_by_dft_angstrom": {"symbols": ["Mo", "Mo", "Mo", "Mo", "Mo", "Mo", "Mo", "Mo", "Mo", "Mo", "Mo", "Mo", "Mo", "Mo", "Mo", "Mo", "Mo", "Mo", "Mo", "Mo", "Mo", "Mo", "Mo", "Mo", "Tc", "Mo", "Mo", "Mo", "Mo", "Mo", "Mo", "Mo", "Mo", "Mo", "Mo", "Mo", "Mo", "Mo", "Mo", "Mo", "Mo", "Mo", "Mo", "Mo", "Mo", "Mo", "Mo", "Mo", "Mo", "Mo", "Mo", "Mo", "Mo", "Mo", "Mo", "Mo", "Mo", "Mo", "Mo", "Mo", "Mo", "Mo", "Mo", "Mo", "Mo", "Mo", "Mo", "Mo", "Mo", "Mo", "Mo", "Mo", "Mo", "Mo", "Mo", "Mo", "Mo", "Mo", "Mo", "Mo", "Mo", "Mo", "Mo", "Mo"], "cell": [[9.4533, 0.0, 0.0], [0.0, 7.046074, 0.0], [0.0, -3.053299, 20.233088]], "positions": [[2.960044, 3.550389, 15.832689], [1.399911, 1.395402, 16.314677], [2.900772, -0.644684, 17.088681], [1.359659, 4.267876, 17.838125], [2.943606, 2.13319, 18.505178], [1.368729, 0.043245, 19.197408], [2.935349, -2.061145, 19.916823], [1.360243, 5.906827, 0.382837], [2.937768, 3.809046, 1.095057], [1.360624, 1.707289, 1.785704], [2.936159, -0.406175, 2.463766], [1.340732, 4.491293, 3.232546], [2.949853, 2.448722, 3.937095], [1.377588, 0.28351, 4.498267], [1.201667, -1.241673, 15.004686], [1.532752, 3.285573, 13.800375], [9.40679, 1.058025, 13.549681], [1.707233, -1.058214, 12.575021], [9.500967, 3.848339, 11.788465], [1.617724, 1.709786, 11.221328], [9.524781, -0.335295, 10.557336], [1.657908, 4.500484, 9.727977], [9.498049, 2.475263, 9.017415], [1.609158, 0.315559, 8.488279], [0.115291, 5.236577, 7.781144], [1.475627, 3.069174, 6.266359], [9.386351, 0.811321, 6.483624], [2.844341, 5.182227, 5.255771], [6.113153, 3.552073, 15.833778], [4.550436, 1.395206, 16.308801], [6.053124, -0.644995, 17.089498], [4.51035, 4.267194, 17.835527], [6.09587, 2.133297, 18.505076], [4.521784, 0.045284, 19.192068], [6.08357, -2.062671, 19.920166], [4.513604, 5.906306, 0.381799], [6.092626, 3.808458, 1.096028], [4.516174, 1.713769, 1.785713], [6.087195, -0.409214, 2.473332], [4.496864, 4.496049, 3.219914], [6.106467, 2.441376, 3.94603], [4.519742, 0.302438, 4.498495], [4.355082, -1.243565, 15.005183], [4.685653, 3.28359, 13.799987], [3.10271, 1.053619, 13.574781], [4.864676, -1.058104, 12.580651], [3.203069, 3.847572, 11.801769], [4.771874, 1.708946, 11.235798], [3.220848, -0.344228, 10.55705], [4.809185, 4.507211, 9.733633], [3.189998, 2.473977, 9.039217], [4.766075, 0.311509, 8.508356], [3.289784, 5.230413, 7.730434], [4.652563, 3.104356, 6.779513], [3.068314, 0.864654, 6.497427], [5.964983, 5.172961, 5.270465], [9.265006, 3.549282, 15.834801], [7.700504, 1.39572, 16.315115], [9.204984, -0.644093, 17.088795], [7.661854, 4.268311, 17.837943], [9.245254, 2.131547, 18.507449], [7.671552, 0.043962, 19.200915], [9.235429, -2.065319, 19.917464], [7.663766, 5.906667, 0.385425], [9.239884, 3.80579, 1.10092], [7.665606, 1.706763, 1.791245], [9.235643, -0.415592, 2.481485], [7.654558, 4.489845, 3.239889], [9.256951, 2.44141, 3.943927], [7.678579, 0.273452, 4.506214], [7.50719, -1.240559, 15.00107], [7.835222, 3.295076, 13.804511], [6.258686, 1.056088, 13.566254], [8.009241, -1.057223, 12.57006], [6.350652, 3.845643, 11.799001], [7.923196, 1.721355, 11.227086], [6.372677, -0.344153, 10.547455], [7.96086, 4.510727, 9.719263], [6.340749, 2.471262, 9.032225], [7.92068, 0.345513, 8.503317], [6.480756, 5.226973, 7.701376], [7.765627, 3.030447, 6.277534], [6.213681, 0.810293, 6.499067], [9.146985, 5.175831, 5.35109]]}}, {"cell": "Σ5(210) tilt boundary with one Tc", "site": "in place of one Mo, 0.1 Å from site 3, 12 neighbours at 2.47–3.20 Å and the next at 3.69", "energy_from_the_grain_eV": -0.512, "k_mesh": [4, 5, 2], "energy_eV": -417701.7197356191, "stress_GPa": [[2.3626, 0.0448, -0.0027], [0.0448, 3.0441, 0.3416], [-0.0027, 0.3416, 0.6026]], "total_site_moment_bohr_magnetons": 0.0, "start_made_by": "relaxation in the learned potential PET-OMat", "start_angstrom": {"symbols": ["Mo", "Mo", "Mo", "Mo", "Mo", "Mo", "Mo", "Mo", "Mo", "Mo", "Mo", "Mo", "Mo", "Mo", "Mo", "Mo", "Mo", "Mo", "Mo", "Mo", "Mo", "Mo", "Mo", "Mo", "Mo", "Mo", "Mo", "Mo", "Mo", "Mo", "Mo", "Mo", "Mo", "Mo", "Mo", "Mo", "Mo", "Mo", "Mo", "Mo", "Mo", "Mo", "Mo", "Mo", "Mo", "Mo", "Mo", "Mo", "Mo", "Mo", "Mo", "Mo", "Mo", "Mo", "Mo", "Tc", "Mo", "Mo", "Mo", "Mo", "Mo", "Mo", "Mo", "Mo", "Mo", "Mo", "Mo", "Mo", "Mo", "Mo", "Mo", "Mo", "Mo", "Mo", "Mo", "Mo", "Mo", "Mo", "Mo", "Mo", "Mo", "Mo", "Mo", "Mo"], "cell": [[9.4533, 0.0, 0.0], [0.0, 7.046074, 0.0], [0.0, -3.053299, 20.233088]], "positions": [[2.987396, 3.59251, 15.810546], [1.429518, 1.441555, 16.319897], [2.970395, -0.597257, 17.081691], [1.409828, 4.313113, 17.827527], [2.991855, 2.185566, 18.496724], [1.417037, 0.094923, 19.19887], [2.987019, -2.009327, 19.914083], [1.411063, 5.963268, 0.3784], [2.986471, 3.863844, 1.084246], [1.415041, 1.770141, 1.788815], [2.98332, -0.353957, 2.4641], [1.390957, 4.551746, 3.229029], [3.000196, 2.52988, 3.957411], [1.409254, 0.357571, 4.480111], [1.330195, -1.216083, 15.019433], [1.483662, 3.276847, 13.791239], [9.364683, 1.023437, 13.582245], [1.595256, -1.118818, 12.581393], [9.419849, 3.767479, 11.774176], [1.534238, 1.636953, 11.235011], [9.43075, -0.422118, 10.552522], [1.554015, 4.43415, 9.728927], [9.411214, 2.374746, 9.037337], [1.546214, 0.2519, 8.497949], [0.046624, 5.133718, 7.709268], [1.485014, 2.990858, 6.668459], [9.359497, 0.739806, 6.482474], [2.945223, 5.206565, 5.26855], [6.138523, 3.593381, 15.810851], [4.580728, 1.441504, 16.318819], [6.121074, -0.596397, 17.079308], [4.561152, 4.313575, 17.826191], [6.142983, 2.18589, 18.498245], [4.568016, 0.094437, 19.196043], [6.137892, -2.006344, 19.913329], [4.56142, 5.964681, 0.37521], [6.142244, 3.866393, 1.091428], [4.565904, 1.774126, 1.790507], [6.134376, -0.345428, 2.456271], [4.545684, 4.555855, 3.209432], [6.154361, 2.537145, 3.969338], [4.566925, 0.369993, 4.477457], [4.478443, -1.217038, 15.015615], [4.636713, 3.276264, 13.788854], [3.063849, 1.024007, 13.584519], [4.750975, -1.118631, 12.575178], [3.123908, 3.767701, 11.774806], [4.687026, 1.637056, 11.228272], [3.130475, -0.421456, 10.553799], [4.711292, 4.433902, 9.708849], [3.111607, 2.375551, 9.038406], [4.696388, 0.238001, 8.494151], [3.156271, 5.135702, 7.712211], [4.64479, 2.984216, 6.673673], [3.061844, 0.742844, 6.482535], [6.053168, 5.21419, 5.206394], [9.289392, 3.592575, 15.810514], [7.731485, 1.441554, 16.319227], [9.271593, -0.597295, 17.081693], [7.711785, 4.313749, 17.826135], [9.294094, 2.185583, 18.496525], [7.719375, 0.094525, 19.196046], [9.288838, -2.009416, 19.913967], [7.7139, 5.965028, 0.374553], [9.298968, 3.863743, 1.083755], [7.717441, 1.774695, 1.790231], [9.285602, -0.353896, 2.46411], [7.690009, 4.557145, 3.206964], [9.309539, 2.530246, 3.957934], [7.705659, 0.373275, 4.477561], [7.635431, -1.217141, 15.01567], [7.784961, 3.275039, 13.788521], [6.214555, 1.020053, 13.572566], [7.893616, -1.119187, 12.574703], [6.27212, 3.765793, 11.771031], [7.835265, 1.636771, 11.227154], [6.280975, -0.428401, 10.536235], [7.850675, 4.43339, 9.706856], [6.26162, 2.38173, 9.027628], [7.847875, 0.236228, 8.492614], [6.323755, 5.131105, 7.611623], [7.778693, 2.980547, 6.671143], [6.207205, 0.739439, 6.483695], [9.14292, 5.203452, 5.269035]]}, "relaxed_by_dft_angstrom": {"symbols": ["Mo", "Mo", "Mo", "Mo", "Mo", "Mo", "Mo", "Mo", "Mo", "Mo", "Mo", "Mo", "Mo", "Mo", "Mo", "Mo", "Mo", "Mo", "Mo", "Mo", "Mo", "Mo", "Mo", "Mo", "Mo", "Mo", "Mo", "Mo", "Mo", "Mo", "Mo", "Mo", "Mo", "Mo", "Mo", "Mo", "Mo", "Mo", "Mo", "Mo", "Mo", "Mo", "Mo", "Mo", "Mo", "Mo", "Mo", "Mo", "Mo", "Mo", "Mo", "Mo", "Mo", "Mo", "Mo", "Tc", "Mo", "Mo", "Mo", "Mo", "Mo", "Mo", "Mo", "Mo", "Mo", "Mo", "Mo", "Mo", "Mo", "Mo", "Mo", "Mo", "Mo", "Mo", "Mo", "Mo", "Mo", "Mo", "Mo", "Mo", "Mo", "Mo", "Mo", "Mo"], "cell": [[9.4533, 0.0, 0.0], [0.0, 7.046074, 0.0], [0.0, -3.053299, 20.233088]], "positions": [[2.953601, 3.579636, 15.819818], [1.39005, 1.424785, 16.321846], [2.901144, -0.613143, 17.081142], [1.353586, 4.297295, 17.833604], [2.936396, 2.164803, 18.500633], [1.361945, 0.074159, 19.200157], [2.928737, -2.031793, 19.91519], [1.354671, 5.938388, 0.38153], [2.930964, 3.838463, 1.089479], [1.358351, 1.742721, 1.787251], [2.930193, -0.380596, 2.470214], [1.333928, 4.5215, 3.229059], [2.950408, 2.492459, 3.952621], [1.372167, 0.326731, 4.488149], [1.210431, -1.227045, 15.004082], [1.51815, 3.272117, 13.793546], [9.403112, 1.032994, 13.567209], [1.718249, -1.09526, 12.576301], [9.503369, 3.802255, 11.774968], [1.622306, 1.670718, 11.229108], [9.53028, -0.388905, 10.545646], [1.65867, 4.468524, 9.712788], [9.499832, 2.416545, 9.028305], [1.626978, 0.287939, 8.49515], [0.163584, 5.173423, 7.690566], [1.526925, 3.023625, 6.584647], [9.376514, 0.777549, 6.489101], [2.823887, 5.19181, 5.268016], [6.104683, 3.580045, 15.819594], [4.541281, 1.424948, 16.318286], [6.051577, -0.612869, 17.078605], [4.504939, 4.296337, 17.832224], [6.086925, 2.165003, 18.501478], [4.512348, 0.071904, 19.199564], [6.079053, -2.028887, 19.915502], [4.504852, 5.937654, 0.383408], [6.084278, 3.841788, 1.096618], [4.51031, 1.738876, 1.797787], [6.079319, -0.372815, 2.463065], [4.484426, 4.512225, 3.231284], [6.100395, 2.487681, 3.959448], [4.535804, 0.304027, 4.502207], [4.361892, -1.226694, 15.00464], [4.670146, 3.27347, 13.793665], [3.099549, 1.034233, 13.57944], [4.87245, -1.095096, 12.575293], [3.202588, 3.802464, 11.77769], [4.775774, 1.670697, 11.232922], [3.22777, -0.385088, 10.553725], [4.814366, 4.467809, 9.706855], [3.196717, 2.423363, 9.032755], [4.773487, 0.285021, 8.506546], [3.308311, 5.189851, 7.702029], [4.693591, 3.03106, 6.652288], [3.08075, 0.810982, 6.48363], [6.022392, 5.196873, 5.199368], [9.255954, 3.579258, 15.819971], [7.69193, 1.424596, 16.318731], [9.202896, -0.613334, 17.08012], [7.655048, 4.297233, 17.831158], [9.239847, 2.164254, 18.498988], [7.664249, 0.073721, 19.196732], [9.230029, -2.030655, 19.913446], [7.656488, 5.940207, 0.379987], [9.239826, 3.840492, 1.08962], [7.659954, 1.748351, 1.791207], [9.229295, -0.373966, 2.469574], [7.633475, 4.52696, 3.218861], [9.25784, 2.498628, 3.959249], [7.672652, 0.341679, 4.490296], [7.518082, -1.229102, 15.002592], [7.823231, 3.269793, 13.792313], [6.252017, 1.03276, 13.576139], [8.019316, -1.096422, 12.572178], [6.354419, 3.800175, 11.776541], [7.925311, 1.667693, 11.227234], [6.380546, -0.394207, 10.544033], [7.954321, 4.463281, 9.702432], [6.347066, 2.417656, 9.030998], [7.921975, 0.269552, 8.496572], [6.447962, 5.17406, 7.632724], [7.82734, 3.001791, 6.647315], [6.211836, 0.780884, 6.496589], [9.089852, 5.192564, 5.272169]]}}], "run_times": ["r²SCAN equation of state in the DFT code (1 atoms): 13 s on 16 vCPUs (Intel Xeon).", "vibrations with the learned potential PET-OMat (128 atoms): 84 s on 16 vCPUs (AMD EPYC).", "search for sites, and vibrations, with the learned potential PET-OMat, 4 runs (84 to 128 atoms): 132 to 202 s each on 16 vCPUs (AMD EPYC, Intel Xeon).", "r²SCAN relaxation, 10 runs (84 to 128 atoms): 46 to 1,471 s each on 16 vCPUs (AMD EPYC, Intel Xeon).", "search for the boundary's structure with the learned potential PET-OMat, 3 runs (84 to 108 atoms): 34 to 50 s each on 16 vCPUs (AMD EPYC).", "r²SCAN relaxation, 4 runs (96 atoms): 144 to 691 s each on 60 vCPUs (AMD EPYC, Intel Xeon)."]}